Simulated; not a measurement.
{"material": "Se in Rh at 900 K", "family": "solutes at the grain boundaries of liners, plugs and other chip metals", "design": {"metal": "Rh", "solute": "Se", "kelvin": 900}, "subject": "A solute's segregation to high-angle grain boundaries of a metal", "method": "The DFT code: r²SCAN with PAW at 420 eV and Gaussian smearing of 0.2 eV, extrapolated to none, with spin where the host is Co, and a starting spin on solutes that may keep one. One solute lies in a crystal of 96 to 128 atoms, or at one of three high-angle boundaries in a periodic bicrystal of 80 to 112. The learned potential PET-OMat (or PET-MAD, for Ti, and for O and F in Co, Mo and W) picks up to four sites at each, and DFT relaxes them. The boundaries' widths, the harmonic vibrations and the thermal expansion come from such a potential. White and Coghlan's isotherm combines the sites. Each energy is corrected, from DFT's stress, for the strain that the cell would release if the grain could swell or the boundary widen. The boundary's stiffness is the potential's.", "check_against_measurements": {"summary": "No usable free energy of one solute was found measured in any of these metals, so the checks are on others. On fourteen pairs in Cu, Ni, Al, Pt and Nb, the change between two solutes was 0.28 eV off, against 0.46 for predicting no change, and on ten in Fe it was 0.55 against 0.35, mostly since P and S were 1.1 and 0.7 eV too strong, with nearly every large change in the right direction. The measured values were about 0.6 of ours, so the error grows with the strength. Four pairs in hcp metals were checked, which is too few for a verdict. Ca and Y in Mg (−0.37 and −0.25 eV) were near the −0.32 and −0.27 that we derived from single boundaries' profiles (Mouhib 2024, whose own value from the peak is about −0.16, and Robson 2016). Co and Cr in Zr were too strong by 1.2 and 0.5 eV, against tracer diffusion's −0.07 and 0 (Corvalán Moya 2007), and the cause is unchecked. In an as-grown Ru film, which needn't be at equilibrium, one impurity that segregates in our calculation wasn't enriched at the boundaries (Wang and co-workers). Nothing checks the deepest site or the added volume, and the clean boundaries' energies, which the reports print, failed a check against hot metals, by threefold in W and Mo.", "properties": {"free energy of segregation to the boundaries": {"bar": "unchecked", "least_change_taken_as_resolved": "0.7 eV"}}, "failed": {"a clean boundary's energy": "an error in a change of 0.60 in the logarithm, against a bar of 0.30 and 0.50 for predicting no change"}}, "limits": "Three ordered boundaries stand for a polycrystal's. The sites fill independently, so solutes neither attract nor repel one another, beyond their own images 5 to 10 Å away. Whether the solute would dissolve or precipitate isn't tested. A site is set aside if the boundary rebuilds around it and stays so without the solute. In the small cell one grain can slide about 1 Å towards a solute. Such sites are kept, and their number is rough. A solute with no preference comes out near −0.05 eV, since the sites that are counted can make several monolayers. The boundaries in Ti, hcp Co and Au include twins or other boundaries of low energy, since some that are more general rebuild in the potential. r²SCAN in the DFT code gives hcp Co a fault of −75 mJ/m², against a measured 27 (Korner 1983), and magnetises Pd, which is held nonmagnetic here. The causes are unchecked. A solute with spin starts from one state in each cell, and no lower one is sought. In test cells of non-magnetic metals, of which only Cu's had a grain boundary, other starts lowered none by more than 0.13 eV, except Co in Au (0.7 eV). At the twist boundaries of Ti and hcp Co, the k-mesh lacks some of the cell's symmetry along its long axis, which the DFT code may warn of. The effect wasn't measured.", "values": [{"property": "volume that one dissolved atom adds", "value": 2.624, "unit": "Å³"}, {"property": "free energy of segregation to the boundaries", "value": -1.079, "unit": "eV"}, {"property": "segregation energy at the deepest site that was calculated", "value": -1.529, "unit": "eV"}], "free_energy_of_segregation_eV_by_kelvin": {"400": -1.241, "500": -1.196, "600": -1.162, "700": -1.133, "800": -1.105, "900": -1.079}, "report": "Rh is fcc here, with a = 3.800 Å and a bulk modulus of 282 GPa.\nIn the grain, Se (in place of one Rh, 12 neighbours at 2.71 Å and the next at 3.79) changes the volume by +2.62 Å³, or +19% of one Rh atom's. The learned potential PET-OMat relaxed that cell, and r²SCAN relaxed it further.\nThe energy to move one Se from the grain to each site, without vibrations, so that a negative one attracts it. The learned potential PET-OMat picked and first relaxed these sites, and r²SCAN in the DFT code relaxed them further wherever its forces asked for that. A site's number names a place in that clean boundary, and is the same for every solute in this metal. Its count can take in other sites that are nearly alike.\n  Σ5(210) tilt, clean 1.48 J/m² at 0 K:\n    -1.53 eV, counted as 6.2 sites/nm² (in place of one Rh, 0.2 Å from site 1, with like sites only 2.37 Å apart, 10 neighbours at 2.36–3.02 Å and the next at 3.53)\n    -1.50 eV, counted as 6.2 sites/nm² (in place of one Rh, 0.1 Å from site 1, with like sites only 2.37 Å apart, 10 neighbours at 2.35–3.00 Å and the next at 3.49)\n    -1.01 eV, counted as 6.2 sites/nm² (in place of one Rh, 1.2 Å from site 3, 6 neighbours at 2.44–2.57 Å and the next at 3.12)\n    -0.97 eV, counted as 6.2 sites/nm² (interstitial, 7 neighbours at 2.30–2.47 Å and the next at 2.85)\n  Σ9(221) tilt, clean 1.19 J/m² at 0 K:\n    -0.86 eV, counted as 9.2 sites/nm² (in place of one Rh, 0.1 Å from site 2, with like sites only 2.69 Å apart, 10 neighbours at 2.46–2.97 Å and the next at 3.34)\n    -0.80 eV, counted as 9.2 sites/nm² (in place of one Rh, 0.0 Å from site 1, with like sites only 2.69 Å apart, 10 neighbours at 2.44–2.74 Å and the next at 3.67)\n    -0.70 eV, counted as 9.2 sites/nm² (interstitial, with like sites only 2.69 Å apart, 8 neighbours at 2.27–2.61 Å and the next at 3.41)\n    -0.35 eV, counted as 9.2 sites/nm² (in place of one Rh, 0.2 Å from site 4, with like sites only 2.69 Å apart, 11 neighbours at 2.55–2.87 Å and the next at 3.61)\n  Σ5(100) twist, clean 1.22 J/m² at 0 K:\n    -1.13 eV, counted as 22.2 sites/nm² (in place of one Rh, 0.2 Å from site 1, with like sites only 2.46 Å apart, 10 neighbours at 2.39–2.91 Å and the next at 3.56)\n    -0.71 eV, counted as 5.5 sites/nm² (in place of one Rh, 0.4 Å from site 2, 12 neighbours at 2.55–3.14 Å and the next at 3.54)\nTo the three boundaries together, at 900 K and a quarter of a monolayer, the free energy of segregation is -1.08 eV. It would be -1.28 without the vibrations and thermal expansion, which are the learned potential's, on the structures that it relaxed.\nThe isotherm gives every solute a lone atom's energy, even on neighbouring sites. If only every second one could fill where like sites are marked as close, and no site but those listed, the free energy would be -0.98 eV.", "cells": [{"cell": "clean grain", "k_mesh": [6, 6, 6], "energy_eV": -692849.3279165209, "stress_GPa": [[-0.2297, 0.0, -0.0], [0.0, -0.2297, 0.0], [-0.0, 0.0, -0.2297]], "total_site_moment_bohr_magnetons": 0.0, "start_made_by": "the ideal lattice", "start_angstrom": {"symbols": ["Rh", "Rh", "Rh", "Rh", "Rh", "Rh", "Rh", "Rh", "Rh", "Rh", "Rh", "Rh", "Rh", "Rh", "Rh", "Rh", "Rh", "Rh", "Rh", "Rh", "Rh", "Rh", "Rh", "Rh", "Rh", "Rh", "Rh", "Rh", "Rh", "Rh", "Rh", "Rh", "Rh", "Rh", "Rh", "Rh", "Rh", "Rh", "Rh", "Rh", "Rh", "Rh", "Rh", "Rh", "Rh", "Rh", "Rh", "Rh", "Rh", "Rh", "Rh", "Rh", "Rh", "Rh", "Rh", "Rh", "Rh", "Rh", "Rh", "Rh", "Rh", "Rh", "Rh", "Rh", "Rh", "Rh", "Rh", "Rh", "Rh", "Rh", "Rh", "Rh", "Rh", "Rh", "Rh", "Rh", "Rh", "Rh", "Rh", "Rh", "Rh", "Rh", "Rh", "Rh", "Rh", "Rh", "Rh", "Rh", "Rh", "Rh", "Rh", "Rh", "Rh", "Rh", "Rh", "Rh", "Rh", "Rh", "Rh", "Rh", "Rh", "Rh", "Rh", "Rh", "Rh", "Rh", "Rh", "Rh"], "cell": [[11.3991, 0.0, 0.0], [0.0, 11.3991, 0.0], [0.0, 0.0, 11.3991]], "positions": [[0.0, 0.0, 0.0], [0.0, 1.89985, 1.89985], [1.89985, 0.0, 1.89985], [1.89985, 1.89985, 0.0], [0.0, 0.0, 3.7997], [0.0, 1.89985, 5.69955], [1.89985, 0.0, 5.69955], [1.89985, 1.89985, 3.7997], [0.0, 0.0, 7.5994], [0.0, 1.89985, 9.49925], [1.89985, 0.0, 9.49925], [1.89985, 1.89985, 7.5994], [0.0, 3.7997, 0.0], [0.0, 5.69955, 1.89985], [1.89985, 3.7997, 1.89985], [1.89985, 5.69955, 0.0], [0.0, 3.7997, 3.7997], [0.0, 5.69955, 5.69955], [1.89985, 3.7997, 5.69955], [1.89985, 5.69955, 3.7997], [0.0, 3.7997, 7.5994], [0.0, 5.69955, 9.49925], [1.89985, 3.7997, 9.49925], [1.89985, 5.69955, 7.5994], [0.0, 7.5994, 0.0], [0.0, 9.49925, 1.89985], [1.89985, 7.5994, 1.89985], [1.89985, 9.49925, 0.0], [0.0, 7.5994, 3.7997], [0.0, 9.49925, 5.69955], [1.89985, 7.5994, 5.69955], [1.89985, 9.49925, 3.7997], [0.0, 7.5994, 7.5994], [0.0, 9.49925, 9.49925], [1.89985, 7.5994, 9.49925], [1.89985, 9.49925, 7.5994], [3.7997, 0.0, 0.0], [3.7997, 1.89985, 1.89985], [5.69955, 0.0, 1.89985], [5.69955, 1.89985, 0.0], [3.7997, 0.0, 3.7997], [3.7997, 1.89985, 5.69955], [5.69955, 0.0, 5.69955], [5.69955, 1.89985, 3.7997], [3.7997, 0.0, 7.5994], [3.7997, 1.89985, 9.49925], [5.69955, 0.0, 9.49925], [5.69955, 1.89985, 7.5994], [3.7997, 3.7997, 0.0], [3.7997, 5.69955, 1.89985], [5.69955, 3.7997, 1.89985], [5.69955, 5.69955, 0.0], [3.7997, 3.7997, 3.7997], [3.7997, 5.69955, 5.69955], [5.69955, 3.7997, 5.69955], [5.69955, 5.69955, 3.7997], [3.7997, 3.7997, 7.5994], [3.7997, 5.69955, 9.49925], [5.69955, 3.7997, 9.49925], [5.69955, 5.69955, 7.5994], [3.7997, 7.5994, 0.0], [3.7997, 9.49925, 1.89985], [5.69955, 7.5994, 1.89985], [5.69955, 9.49925, 0.0], [3.7997, 7.5994, 3.7997], [3.7997, 9.49925, 5.69955], [5.69955, 7.5994, 5.69955], [5.69955, 9.49925, 3.7997], [3.7997, 7.5994, 7.5994], [3.7997, 9.49925, 9.49925], [5.69955, 7.5994, 9.49925], [5.69955, 9.49925, 7.5994], [7.5994, 0.0, 0.0], [7.5994, 1.89985, 1.89985], [9.49925, 0.0, 1.89985], [9.49925, 1.89985, 0.0], [7.5994, 0.0, 3.7997], [7.5994, 1.89985, 5.69955], [9.49925, 0.0, 5.69955], [9.49925, 1.89985, 3.7997], [7.5994, 0.0, 7.5994], [7.5994, 1.89985, 9.49925], [9.49925, 0.0, 9.49925], [9.49925, 1.89985, 7.5994], [7.5994, 3.7997, 0.0], [7.5994, 5.69955, 1.89985], [9.49925, 3.7997, 1.89985], [9.49925, 5.69955, 0.0], [7.5994, 3.7997, 3.7997], [7.5994, 5.69955, 5.69955], [9.49925, 3.7997, 5.69955], [9.49925, 5.69955, 3.7997], [7.5994, 3.7997, 7.5994], [7.5994, 5.69955, 9.49925], [9.49925, 3.7997, 9.49925], [9.49925, 5.69955, 7.5994], [7.5994, 7.5994, 0.0], [7.5994, 9.49925, 1.89985], [9.49925, 7.5994, 1.89985], [9.49925, 9.49925, 0.0], [7.5994, 7.5994, 3.7997], [7.5994, 9.49925, 5.69955], [9.49925, 7.5994, 5.69955], [9.49925, 9.49925, 3.7997], [7.5994, 7.5994, 7.5994], [7.5994, 9.49925, 9.49925], [9.49925, 7.5994, 9.49925], [9.49925, 9.49925, 7.5994]]}, "relaxed_by_dft_angstrom": {"symbols": ["Rh", "Rh", "Rh", "Rh", "Rh", "Rh", "Rh", "Rh", "Rh", "Rh", "Rh", "Rh", "Rh", "Rh", "Rh", "Rh", "Rh", "Rh", "Rh", "Rh", "Rh", "Rh", "Rh", "Rh", "Rh", "Rh", "Rh", "Rh", "Rh", "Rh", "Rh", "Rh", "Rh", "Rh", "Rh", "Rh", "Rh", "Rh", "Rh", "Rh", "Rh", "Rh", "Rh", "Rh", "Rh", "Rh", "Rh", "Rh", "Rh", "Rh", "Rh", "Rh", "Rh", "Rh", "Rh", "Rh", "Rh", "Rh", "Rh", "Rh", "Rh", "Rh", "Rh", "Rh", "Rh", "Rh", "Rh", "Rh", "Rh", "Rh", "Rh", "Rh", "Rh", "Rh", "Rh", "Rh", "Rh", "Rh", "Rh", "Rh", "Rh", "Rh", "Rh", "Rh", "Rh", "Rh", "Rh", "Rh", "Rh", "Rh", "Rh", "Rh", "Rh", "Rh", "Rh", "Rh", "Rh", "Rh", "Rh", "Rh", "Rh", "Rh", "Rh", "Rh", "Rh", "Rh", "Rh", "Rh"], "cell": [[11.3991, 0.0, 0.0], [0.0, 11.3991, 0.0], [0.0, 0.0, 11.3991]], "positions": [[-0.0, -0.0, -0.0], [-0.0, 1.89985, 1.89985], [1.89985, -0.0, 1.89985], [1.89985, 1.89985, -0.0], [-0.0, -0.0, 3.7997], [-0.0, 1.89985, 5.69955], [1.89985, -0.0, 5.69955], [1.89985, 1.89985, 3.7997], [-0.0, -0.0, 7.5994], [-0.0, 1.89985, 9.49925], [1.89985, -0.0, 9.49925], [1.89985, 1.89985, 7.5994], [-0.0, 3.7997, -0.0], [-0.0, 5.69955, 1.89985], [1.89985, 3.7997, 1.89985], [1.89985, 5.69955, -0.0], [-0.0, 3.7997, 3.7997], [-0.0, 5.69955, 5.69955], [1.89985, 3.7997, 5.69955], [1.89985, 5.69955, 3.7997], [-0.0, 3.7997, 7.5994], [-0.0, 5.69955, 9.49925], [1.89985, 3.7997, 9.49925], [1.89985, 5.69955, 7.5994], [-0.0, 7.5994, -0.0], [-0.0, 9.49925, 1.89985], [1.89985, 7.5994, 1.89985], [1.89985, 9.49925, -0.0], [-0.0, 7.5994, 3.7997], [-0.0, 9.49925, 5.69955], [1.89985, 7.5994, 5.69955], [1.89985, 9.49925, 3.7997], [-0.0, 7.5994, 7.5994], [-0.0, 9.49925, 9.49925], [1.89985, 7.5994, 9.49925], [1.89985, 9.49925, 7.5994], [3.7997, -0.0, -0.0], [3.7997, 1.89985, 1.89985], [5.69955, -0.0, 1.89985], [5.69955, 1.89985, -0.0], [3.7997, -0.0, 3.7997], [3.7997, 1.89985, 5.69955], [5.69955, -0.0, 5.69955], [5.69955, 1.89985, 3.7997], [3.7997, -0.0, 7.5994], [3.7997, 1.89985, 9.49925], [5.69955, -0.0, 9.49925], [5.69955, 1.89985, 7.5994], [3.7997, 3.7997, -0.0], [3.7997, 5.69955, 1.89985], [5.69955, 3.7997, 1.89985], [5.69955, 5.69955, -0.0], [3.7997, 3.7997, 3.7997], [3.7997, 5.69955, 5.69955], [5.69955, 3.7997, 5.69955], [5.69955, 5.69955, 3.7997], [3.7997, 3.7997, 7.5994], [3.7997, 5.69955, 9.49925], [5.69955, 3.7997, 9.49925], [5.69955, 5.69955, 7.5994], [3.7997, 7.5994, -0.0], [3.7997, 9.49925, 1.89985], [5.69955, 7.5994, 1.89985], [5.69955, 9.49925, -0.0], [3.7997, 7.5994, 3.7997], [3.7997, 9.49925, 5.69955], [5.69955, 7.5994, 5.69955], [5.69955, 9.49925, 3.7997], [3.7997, 7.5994, 7.5994], [3.7997, 9.49925, 9.49925], [5.69955, 7.5994, 9.49925], [5.69955, 9.49925, 7.5994], [7.5994, -0.0, -0.0], [7.5994, 1.89985, 1.89985], [9.49925, -0.0, 1.89985], [9.49925, 1.89985, -0.0], [7.5994, -0.0, 3.7997], [7.5994, 1.89985, 5.69955], [9.49925, -0.0, 5.69955], [9.49925, 1.89985, 3.7997], [7.5994, -0.0, 7.5994], [7.5994, 1.89985, 9.49925], [9.49925, -0.0, 9.49925], [9.49925, 1.89985, 7.5994], [7.5994, 3.7997, -0.0], [7.5994, 5.69955, 1.89985], [9.49925, 3.7997, 1.89985], [9.49925, 5.69955, -0.0], [7.5994, 3.7997, 3.7997], [7.5994, 5.69955, 5.69955], [9.49925, 3.7997, 5.69955], [9.49925, 5.69955, 3.7997], [7.5994, 3.7997, 7.5994], [7.5994, 5.69955, 9.49925], [9.49925, 3.7997, 9.49925], [9.49925, 5.69955, 7.5994], [7.5994, 7.5994, -0.0], [7.5994, 9.49925, 1.89985], [9.49925, 7.5994, 1.89985], [9.49925, 9.49925, -0.0], [7.5994, 7.5994, 3.7997], [7.5994, 9.49925, 5.69955], [9.49925, 7.5994, 5.69955], [9.49925, 9.49925, 3.7997], [7.5994, 7.5994, 7.5994], [7.5994, 9.49925, 9.49925], [9.49925, 7.5994, 9.49925], [9.49925, 9.49925, 7.5994]]}}, {"cell": "grain with one Se", "site": "in place of one Rh, 12 neighbours at 2.71 Å and the next at 3.79", "energy_from_the_grain_eV": 0.0, "k_mesh": [6, 6, 6], "energy_eV": -691911.3283499423, "stress_GPa": [[-0.7294, -0.0, -0.0], [-0.0, -0.7294, -0.0], [-0.0, -0.0, -0.7294]], "total_site_moment_bohr_magnetons": 0.0, "start_made_by": "relaxation in the learned potential PET-OMat", "start_angstrom": {"symbols": ["Se", "Rh", "Rh", "Rh", "Rh", "Rh", "Rh", "Rh", "Rh", "Rh", "Rh", "Rh", "Rh", "Rh", "Rh", "Rh", "Rh", "Rh", "Rh", "Rh", "Rh", "Rh", "Rh", "Rh", "Rh", "Rh", "Rh", "Rh", "Rh", "Rh", "Rh", "Rh", "Rh", "Rh", "Rh", "Rh", "Rh", "Rh", "Rh", "Rh", "Rh", "Rh", "Rh", "Rh", "Rh", "Rh", "Rh", "Rh", "Rh", "Rh", "Rh", "Rh", "Rh", "Rh", "Rh", "Rh", "Rh", "Rh", "Rh", "Rh", "Rh", "Rh", "Rh", "Rh", "Rh", "Rh", "Rh", "Rh", "Rh", "Rh", "Rh", "Rh", "Rh", "Rh", "Rh", "Rh", "Rh", "Rh", "Rh", "Rh", "Rh", "Rh", "Rh", "Rh", "Rh", "Rh", "Rh", "Rh", "Rh", "Rh", "Rh", "Rh", "Rh", "Rh", "Rh", "Rh", "Rh", "Rh", "Rh", "Rh", "Rh", "Rh", "Rh", "Rh", "Rh", "Rh", "Rh", "Rh"], "cell": [[11.3991, 0.0, 0.0], [0.0, 11.3991, 0.0], [0.0, 0.0, 11.3991]], "positions": [[0.001142, 0.002503, 0.005775], [0.001142, 1.920644, 1.923915], [1.919282, 0.002503, 1.923915], [1.919282, 1.920644, 0.005775], [0.001142, 0.002503, 3.807195], [0.001142, 1.904194, 5.705325], [1.902832, 0.002503, 5.705325], [1.903625, 1.904987, 3.809247], [0.001142, 0.002503, 7.603456], [0.001142, 1.920644, 9.486735], [1.919282, 0.002503, 9.486735], [1.903625, 1.904987, 7.601404], [0.001142, 3.803923, 0.005775], [0.001142, 5.702053, 1.907466], [1.903625, 3.805975, 1.908259], [1.902832, 5.702053, 0.005775], [0.001142, 3.808339, 3.81161], [0.001142, 5.702053, 5.705325], [1.904184, 3.80324, 5.705325], [1.904184, 5.702053, 3.806511], [0.001142, 3.808339, 7.59904], [0.001142, 5.702053, 9.503185], [1.903625, 3.805975, 9.502392], [1.904184, 5.702053, 7.604139], [0.001142, 7.600184, 0.005775], [0.001142, 9.483463, 1.923915], [1.903625, 7.598132, 1.908259], [1.919282, 9.483463, 0.005775], [0.001142, 7.595768, 3.81161], [0.001142, 9.499913, 5.705325], [1.904184, 7.600867, 5.705325], [1.903625, 9.49912, 3.809247], [0.001142, 7.595768, 7.59904], [0.001142, 9.483463, 9.486735], [1.903625, 7.598132, 9.502392], [1.903625, 9.49912, 7.601404], [3.802561, 0.002503, 0.005775], [3.804613, 1.904987, 1.908259], [5.700692, 0.002503, 1.907466], [5.700692, 1.904194, 0.005775], [3.806977, 0.002503, 3.81161], [3.801878, 1.905545, 5.705325], [5.700692, 0.002503, 5.705325], [5.700692, 1.905545, 3.806511], [3.806977, 0.002503, 7.59904], [3.804613, 1.904987, 9.502392], [5.700692, 0.002503, 9.503185], [5.700692, 1.905545, 7.604139], [3.806977, 3.808339, 0.005775], [3.801878, 5.702053, 1.908817], [5.700692, 3.80324, 1.908817], [5.700692, 5.702053, 0.005775], [3.801468, 3.80283, 3.806102], [3.801961, 5.702053, 5.705325], [5.700692, 3.803322, 5.705325], [5.700692, 5.702053, 3.806594], [3.801468, 3.80283, 7.604549], [3.801878, 5.702053, 9.501833], [5.700692, 3.80324, 9.501833], [5.700692, 5.702053, 7.604056], [3.806977, 7.595768, 0.005775], [3.804613, 9.49912, 1.908259], [5.700692, 7.600867, 1.908817], [5.700692, 9.499913, 0.005775], [3.801468, 7.601277, 3.806102], [3.801878, 9.498561, 5.705325], [5.700692, 7.600784, 5.705325], [5.700692, 9.498561, 3.806511], [3.801468, 7.601277, 7.604549], [3.804613, 9.49912, 9.502392], [5.700692, 7.600867, 9.501833], [5.700692, 9.498561, 7.604139], [7.598822, 0.002503, 0.005775], [7.59677, 1.904987, 1.908259], [9.482102, 0.002503, 1.923915], [9.482102, 1.920644, 0.005775], [7.594407, 0.002503, 3.81161], [7.599506, 1.905545, 5.705325], [9.498551, 0.002503, 5.705325], [9.497758, 1.904987, 3.809247], [7.594407, 0.002503, 7.59904], [7.59677, 1.904987, 9.502392], [9.482102, 0.002503, 9.486735], [9.497758, 1.904987, 7.601404], [7.594407, 3.808339, 0.005775], [7.599506, 5.702053, 1.908817], [9.497758, 3.805975, 1.908259], [9.498551, 5.702053, 0.005775], [7.599915, 3.80283, 3.806102], [7.599423, 5.702053, 5.705325], [9.4972, 3.80324, 5.705325], [9.4972, 5.702053, 3.806511], [7.599915, 3.80283, 7.604549], [7.599506, 5.702053, 9.501833], [9.497758, 3.805975, 9.502392], [9.4972, 5.702053, 7.604139], [7.594407, 7.595768, 0.005775], [7.59677, 9.49912, 1.908259], [9.497758, 7.598132, 1.908259], [9.482102, 9.483463, 0.005775], [7.599915, 7.601277, 3.806102], [7.599506, 9.498561, 5.705325], [9.4972, 7.600867, 5.705325], [9.497758, 9.49912, 3.809247], [7.599915, 7.601277, 7.604549], [7.59677, 9.49912, 9.502392], [9.497758, 7.598132, 9.502392], [9.497758, 9.49912, 7.601404]]}, "relaxed_by_dft_angstrom": {"symbols": ["Se", "Rh", "Rh", "Rh", "Rh", "Rh", "Rh", "Rh", "Rh", "Rh", "Rh", "Rh", "Rh", "Rh", "Rh", "Rh", "Rh", "Rh", "Rh", "Rh", "Rh", "Rh", "Rh", "Rh", "Rh", "Rh", "Rh", "Rh", "Rh", "Rh", "Rh", "Rh", "Rh", "Rh", "Rh", "Rh", "Rh", "Rh", "Rh", "Rh", "Rh", "Rh", "Rh", "Rh", "Rh", "Rh", "Rh", "Rh", "Rh", "Rh", "Rh", "Rh", "Rh", "Rh", "Rh", "Rh", "Rh", "Rh", "Rh", "Rh", "Rh", "Rh", "Rh", "Rh", "Rh", "Rh", "Rh", "Rh", "Rh", "Rh", "Rh", "Rh", "Rh", "Rh", "Rh", "Rh", "Rh", "Rh", "Rh", "Rh", "Rh", "Rh", "Rh", "Rh", "Rh", "Rh", "Rh", "Rh", "Rh", "Rh", "Rh", "Rh", "Rh", "Rh", "Rh", "Rh", "Rh", "Rh", "Rh", "Rh", "Rh", "Rh", "Rh", "Rh", "Rh", "Rh", "Rh", "Rh"], "cell": [[11.3991, 0.0, 0.0], [0.0, 11.3991, 0.0], [0.0, 0.0, 11.3991]], "positions": [[0.001142, 0.002503, 0.005775], [0.001142, 1.920097, 1.923369], [1.918736, 0.002503, 1.923369], [1.918736, 1.920097, 0.005775], [0.001142, 0.002503, 3.800689], [0.001142, 1.902391, 5.705325], [1.90103, 0.002503, 5.705325], [1.90467, 1.906031, 3.808606], [0.001142, 0.002503, 7.609962], [0.001142, 1.920097, 9.487281], [1.918736, 0.002503, 9.487281], [1.90467, 1.906031, 7.602045], [0.001142, 3.797417, 0.005775], [0.001142, 5.702053, 1.905663], [1.90467, 3.805334, 1.909303], [1.90103, 5.702053, 0.005775], [0.001142, 3.811811, 3.815083], [0.001142, 5.702053, 5.705325], [1.904287, 3.801779, 5.705325], [1.904287, 5.702053, 3.805051], [0.001142, 3.811811, 7.595567], [0.001142, 5.702053, 9.504987], [1.90467, 3.805334, 9.501347], [1.904287, 5.702053, 7.605599], [0.001142, 7.60669, 0.005775], [0.001142, 9.48401, 1.923369], [1.90467, 7.598773, 1.909303], [1.918736, 9.48401, 0.005775], [0.001142, 7.592295, 3.815083], [0.001142, 9.501715, 5.705325], [1.904287, 7.602327, 5.705325], [1.90467, 9.498075, 3.808606], [0.001142, 7.592295, 7.595567], [0.001142, 9.48401, 9.487281], [1.90467, 7.598773, 9.501347], [1.90467, 9.498075, 7.602045], [3.796055, 0.002503, 0.005775], [3.803972, 1.906031, 1.909303], [5.700692, 0.002503, 1.905663], [5.700692, 1.902391, 0.005775], [3.81045, 0.002503, 3.815083], [3.800418, 1.905649, 5.705325], [5.700692, 0.002503, 5.705325], [5.700692, 1.905649, 3.805051], [3.81045, 0.002503, 7.595567], [3.803972, 1.906031, 9.501347], [5.700692, 0.002503, 9.504987], [5.700692, 1.905649, 7.605599], [3.81045, 3.811811, 0.005775], [3.800418, 5.702053, 1.908921], [5.700692, 3.801779, 1.908921], [5.700692, 5.702053, 0.005775], [3.801654, 3.803016, 3.806287], [3.802558, 5.702053, 5.705325], [5.700692, 3.80392, 5.705325], [5.700692, 5.702053, 3.807192], [3.801654, 3.803016, 7.604363], [3.800418, 5.702053, 9.50173], [5.700692, 3.801779, 9.50173], [5.700692, 5.702053, 7.603459], [3.81045, 7.592295, 0.005775], [3.803972, 9.498075, 1.909303], [5.700692, 7.602327, 1.908921], [5.700692, 9.501715, 0.005775], [3.801654, 7.601091, 3.806287], [3.800418, 9.498458, 5.705325], [5.700692, 7.600187, 5.705325], [5.700692, 9.498458, 3.805051], [3.801654, 7.601091, 7.604363], [3.803972, 9.498075, 9.501347], [5.700692, 7.602327, 9.50173], [5.700692, 9.498458, 7.605599], [7.605328, 0.002503, 0.005775], [7.597411, 1.906031, 1.909303], [9.482648, 0.002503, 1.923369], [9.482648, 1.920097, 0.005775], [7.590934, 0.002503, 3.815083], [7.600966, 1.905649, 5.705325], [9.500354, 0.002503, 5.705325], [9.496714, 1.906031, 3.808606], [7.590934, 0.002503, 7.595567], [7.597411, 1.906031, 9.501347], [9.482648, 0.002503, 9.487281], [9.496714, 1.906031, 7.602045], [7.590934, 3.811811, 0.005775], [7.600966, 5.702053, 1.908921], [9.496714, 3.805334, 1.909303], [9.500354, 5.702053, 0.005775], [7.59973, 3.803016, 3.806287], [7.598825, 5.702053, 5.705325], [9.497096, 3.801779, 5.705325], [9.497096, 5.702053, 3.805051], [7.59973, 3.803016, 7.604363], [7.600966, 5.702053, 9.50173], [9.496714, 3.805334, 9.501347], [9.497096, 5.702053, 7.605599], [7.590934, 7.592295, 0.005775], [7.597411, 9.498075, 1.909303], [9.496714, 7.598773, 1.909303], [9.482648, 9.48401, 0.005775], [7.59973, 7.601091, 3.806287], [7.600966, 9.498458, 5.705325], [9.497096, 7.602327, 5.705325], [9.496714, 9.498075, 3.808606], [7.59973, 7.601091, 7.604363], [7.597411, 9.498075, 9.501347], [9.496714, 7.598773, 9.501347], [9.496714, 9.498075, 7.602045]]}}, {"cell": "clean Σ5(210) tilt boundary", "k_mesh": [4, 4, 2], "energy_eV": -564531.9694971903, "stress_GPa": [[2.7026, -0.0021, 0.0071], [-0.0021, 3.1722, 0.1587], [0.0071, 0.1587, -0.5658]], "total_site_moment_bohr_magnetons": 0.0, "start_made_by": "relaxation in the learned potential PET-OMat", "start_angstrom": {"symbols": ["Rh", "Rh", "Rh", "Rh", "Rh", "Rh", "Rh", "Rh", "Rh", "Rh", "Rh", "Rh", "Rh", "Rh", "Rh", "Rh", "Rh", "Rh", "Rh", "Rh", "Rh", "Rh", "Rh", "Rh", "Rh", "Rh", "Rh", "Rh", "Rh", "Rh", "Rh", "Rh", "Rh", "Rh", "Rh", "Rh", "Rh", "Rh", "Rh", "Rh", "Rh", "Rh", "Rh", "Rh", "Rh", "Rh", "Rh", "Rh", "Rh", "Rh", "Rh", "Rh", "Rh", "Rh", "Rh", "Rh", "Rh", "Rh", "Rh", "Rh", "Rh", "Rh", "Rh", "Rh", "Rh", "Rh", "Rh", "Rh", "Rh", "Rh", "Rh", "Rh", "Rh", "Rh", "Rh", "Rh", "Rh", "Rh", "Rh", "Rh", "Rh", "Rh", "Rh", "Rh", "Rh", "Rh", "Rh", "Rh"], "cell": [[7.5994, 0.0, 0.0], [0.0, 8.496387, -0.0], [1.89985, 0.849639, 19.427952]], "positions": [[7.596911, 0.836506, 15.005157], [1.896369, 2.531126, 16.192965], [7.596736, 4.255372, 16.850908], [7.596202, 1.684321, 17.705224], [1.896916, 3.423591, 18.623136], [9.496201, 0.852896, 19.439225], [1.896686, 1.680757, 0.827361], [3.796801, 3.420027, 1.745274], [3.796267, 0.848975, 2.59959], [1.897233, 2.573221, 3.257532], [1.896242, 8.516035, 4.44534], [1.897138, 2.530826, 13.818688], [3.796963, 4.25387, 13.189652], [7.596602, 1.695828, 12.287103], [1.897002, 3.428411, 11.379844], [1.896753, 0.853775, 10.612865], [7.596351, 2.552174, 9.725249], [1.896849, 4.250572, 8.837632], [1.896601, 1.675936, 8.070653], [3.7964, 3.408519, 7.163394], [7.59604, 0.850477, 6.260846], [1.896464, 2.573521, 5.631809], [1.897361, 5.0847, 15.005157], [3.796219, 6.77932, 16.192965], [1.897186, 8.503566, 16.850908], [1.896652, 5.932514, 17.705224], [3.796766, 7.671784, 18.623136], [3.796651, 5.10109, 19.439225], [3.796536, 5.928951, 0.827361], [5.696651, 7.668221, 1.745274], [5.696117, 5.097169, 2.59959], [3.797083, 6.821415, 3.257532], [3.796092, 4.267841, 4.44534], [3.796988, 6.77902, 13.818688], [5.696813, 8.502064, 13.189652], [1.897052, 5.944022, 12.287103], [3.796852, 7.676605, 11.379844], [3.796603, 5.101969, 10.612865], [1.896801, 6.800368, 9.725249], [3.796699, 8.498766, 8.837632], [3.796451, 5.92413, 8.070653], [5.69625, 7.656713, 7.163394], [1.89649, 5.098671, 6.260846], [3.796314, 6.821715, 5.631809], [3.797211, 0.836506, 15.005157], [5.696069, 2.531126, 16.192965], [3.797036, 4.255372, 16.850908], [3.796502, 1.684321, 17.705224], [5.696616, 3.423591, 18.623136], [5.696501, 0.852896, 19.439225], [5.696386, 1.680757, 0.827361], [7.596501, 3.420027, 1.745274], [7.595967, 0.848975, 2.59959], [5.696933, 2.573221, 3.257532], [5.695942, 8.516035, 4.44534], [5.696838, 2.530826, 13.818688], [7.596663, 4.25387, 13.189652], [3.796902, 1.695828, 12.287103], [5.696702, 3.428411, 11.379844], [5.696453, 0.853775, 10.612865], [3.796651, 2.552174, 9.725249], [5.696549, 4.250572, 8.837632], [5.696301, 1.675936, 8.070653], [7.5961, 3.408519, 7.163394], [3.79634, 0.850477, 6.260846], [5.696164, 2.573521, 5.631809], [5.697061, 5.0847, 15.005157], [7.595919, 6.77932, 16.192965], [5.696886, 8.503566, 16.850908], [5.696352, 5.932514, 17.705224], [7.596466, 7.671784, 18.623136], [7.596351, 5.10109, 19.439225], [7.596236, 5.928951, 0.827361], [1.896951, 7.668221, 1.745274], [1.896417, 5.097169, 2.59959], [7.596783, 6.821415, 3.257532], [7.595792, 4.267841, 4.44534], [7.596688, 6.77902, 13.818688], [1.897113, 8.502064, 13.189652], [5.696752, 5.944022, 12.287103], [7.596552, 7.676605, 11.379844], [7.596303, 5.101969, 10.612865], [5.696501, 6.800368, 9.725249], [7.596399, 8.498766, 8.837632], [7.596151, 5.92413, 8.070653], [1.89655, 7.656713, 7.163394], [5.69619, 5.098671, 6.260846], [7.596014, 6.821715, 5.631809]]}, "relaxed_by_dft_angstrom": {"symbols": ["Rh", "Rh", "Rh", "Rh", "Rh", "Rh", "Rh", "Rh", "Rh", "Rh", "Rh", "Rh", "Rh", "Rh", "Rh", "Rh", "Rh", "Rh", "Rh", "Rh", "Rh", "Rh", "Rh", "Rh", "Rh", "Rh", "Rh", "Rh", "Rh", "Rh", "Rh", "Rh", "Rh", "Rh", "Rh", "Rh", "Rh", "Rh", "Rh", "Rh", "Rh", "Rh", "Rh", "Rh", "Rh", "Rh", "Rh", "Rh", "Rh", "Rh", "Rh", "Rh", "Rh", "Rh", "Rh", "Rh", "Rh", "Rh", "Rh", "Rh", "Rh", "Rh", "Rh", "Rh", "Rh", "Rh", "Rh", "Rh", "Rh", "Rh", "Rh", "Rh", "Rh", "Rh", "Rh", "Rh", "Rh", "Rh", "Rh", "Rh", "Rh", "Rh", "Rh", "Rh", "Rh", "Rh", "Rh", "Rh"], "cell": [[7.5994, 0.0, 0.0], [0.0, 8.496387, 0.0], [1.89985, 0.849639, 19.427952]], "positions": [[7.595962, 0.841296, 15.005958], [1.896758, 2.525566, 16.189626], [7.596158, 4.248913, 16.848943], [7.596286, 1.689015, 17.716174], [1.896842, 3.413995, 18.619415], [9.496201, 0.852897, 19.439225], [1.896761, 1.690352, 0.831082], [3.796716, 3.415333, 1.734323], [3.796845, 0.855435, 2.601555], [1.896845, 2.578782, 3.260871], [1.89719, 8.511245, 4.444539], [1.896626, 2.529513, 13.820144], [3.796508, 4.249525, 13.188499], [7.596105, 1.703137, 12.272318], [1.896562, 3.425291, 11.381947], [1.896592, 0.853884, 10.609467], [7.596351, 2.552174, 9.725249], [1.89701, 4.250464, 8.84103], [1.89704, 1.679057, 8.068551], [3.796898, 3.40121, 7.178179], [7.596494, 0.854823, 6.261998], [1.896976, 2.574835, 5.630353], [1.896412, 5.08949, 15.005958], [3.796608, 6.773759, 16.189626], [1.896608, 8.497106, 16.848943], [1.896736, 5.937208, 17.716174], [3.796692, 7.662189, 18.619415], [3.796651, 5.10109, 19.439225], [3.796611, 5.938546, 0.831082], [5.696566, 7.663527, 1.734323], [5.696695, 5.103628, 2.601555], [3.796695, 6.826975, 3.260871], [3.79704, 4.263051, 4.444539], [3.796476, 6.777706, 13.820144], [5.696358, 8.497718, 13.188499], [1.896555, 5.951331, 12.272318], [3.796412, 7.673484, 11.381947], [3.796442, 5.102077, 10.609467], [1.896801, 6.800367, 9.725249], [3.79686, 8.498657, 8.84103], [3.79689, 5.92725, 8.068551], [5.696748, 7.649404, 7.178179], [1.896944, 5.103017, 6.261998], [3.796826, 6.823028, 5.630353], [3.796262, 0.841296, 15.005958], [5.696458, 2.525566, 16.189626], [3.796458, 4.248913, 16.848943], [3.796586, 1.689015, 17.716174], [5.696542, 3.413995, 18.619415], [5.696501, 0.852897, 19.439225], [5.696461, 1.690352, 0.831082], [7.596416, 3.415333, 1.734323], [7.596545, 0.855435, 2.601555], [5.696545, 2.578782, 3.260871], [5.69689, 8.511245, 4.444539], [5.696326, 2.529513, 13.820144], [7.596208, 4.249525, 13.188499], [3.796405, 1.703137, 12.272318], [5.696262, 3.425291, 11.381947], [5.696292, 0.853884, 10.609467], [3.796651, 2.552174, 9.725249], [5.69671, 4.250464, 8.84103], [5.69674, 1.679057, 8.068551], [7.596598, 3.40121, 7.178179], [3.796794, 0.854823, 6.261998], [5.696676, 2.574835, 5.630353], [5.696112, 5.08949, 15.005958], [7.596308, 6.773759, 16.189626], [5.696308, 8.497106, 16.848943], [5.696436, 5.937208, 17.716174], [7.596392, 7.662189, 18.619415], [7.596351, 5.10109, 19.439225], [7.596311, 5.938546, 0.831082], [1.896866, 7.663527, 1.734323], [1.896995, 5.103628, 2.601555], [7.596395, 6.826975, 3.260871], [7.59674, 4.263051, 4.444539], [7.596176, 6.777706, 13.820144], [1.896658, 8.497718, 13.188499], [5.696255, 5.951331, 12.272318], [7.596112, 7.673484, 11.381947], [7.596142, 5.102077, 10.609467], [5.696501, 6.800367, 9.725249], [7.59656, 8.498657, 8.84103], [7.59659, 5.92725, 8.068551], [1.897048, 7.649404, 7.178179], [5.696644, 5.103017, 6.261998], [7.596526, 6.823028, 5.630353]]}}, {"cell": "Σ5(210) tilt boundary with one Se", "site": "in place of one Rh, 0.2 Å from site 1, with like sites only 2.37 Å apart, 10 neighbours at 2.36–3.02 Å and the next at 3.53", "energy_from_the_grain_eV": -1.529, "k_mesh": [4, 4, 2], "energy_eV": -563595.5024953345, "stress_GPa": [[2.271, 0.0034, -0.0024], [0.0034, 2.57, 0.05], [-0.0024, 0.05, -0.2909]], "total_site_moment_bohr_magnetons": 0.0, "start_made_by": "relaxation in the learned potential PET-OMat", "start_angstrom": {"symbols": ["Rh", "Rh", "Rh", "Rh", "Rh", "Rh", "Rh", "Rh", "Rh", "Rh", "Rh", "Rh", "Rh", "Rh", "Rh", "Rh", "Rh", "Rh", "Rh", "Rh", "Rh", "Rh", "Rh", "Rh", "Rh", "Rh", "Rh", "Rh", "Rh", "Rh", "Rh", "Rh", "Rh", "Rh", "Rh", "Rh", "Rh", "Rh", "Rh", "Rh", "Rh", "Rh", "Rh", "Rh", "Rh", "Rh", "Rh", "Rh", "Rh", "Rh", "Rh", "Rh", "Rh", "Rh", "Rh", "Rh", "Rh", "Rh", "Rh", "Rh", "Rh", "Rh", "Rh", "Rh", "Rh", "Rh", "Rh", "Rh", "Rh", "Rh", "Rh", "Rh", "Rh", "Rh", "Rh", "Se", "Rh", "Rh", "Rh", "Rh", "Rh", "Rh", "Rh", "Rh", "Rh", "Rh", "Rh", "Rh"], "cell": [[7.5994, 0.0, 0.0], [0.0, 8.496387, 0.0], [1.89985, 0.849639, 19.427952]], "positions": [[7.599293, 0.838717, 15.018351], [1.899068, 2.484502, 16.201397], [7.595601, 4.219132, 16.849466], [7.594644, 1.652763, 17.730201], [1.8991, 3.382, 18.626646], [9.498294, 0.82627, 19.459675], [1.900648, 1.661615, 0.839459], [3.799105, 3.37073, 1.724938], [3.798915, 0.825633, 2.608943], [1.909987, 2.537748, 3.270536], [1.958779, 8.588307, 4.51044], [1.894371, 2.56153, 13.828482], [3.794218, 4.274522, 13.193065], [7.595074, 1.728945, 12.278924], [1.893969, 3.457879, 11.384765], [1.897028, 0.885633, 10.611337], [7.594403, 2.585181, 9.734865], [1.891363, 4.288519, 8.844487], [1.892951, 1.712963, 8.074987], [3.795505, 3.436647, 7.193579], [7.594925, 0.885043, 6.267261], [1.897613, 2.619044, 5.647827], [1.895288, 5.086723, 15.021152], [3.800086, 6.742964, 16.194565], [1.898961, 8.468101, 16.866669], [1.898954, 5.897033, 17.704168], [3.802436, 7.627983, 18.626785], [3.802928, 5.06599, 19.436669], [3.798488, 5.906724, 0.844669], [5.700043, 7.641514, 1.77427], [5.684877, 5.060665, 2.625867], [3.798436, 6.786331, 3.283417], [3.79618, 4.259252, 4.470715], [3.794949, 6.807659, 13.825215], [5.693913, 8.522892, 13.19214], [1.894754, 5.979029, 12.275428], [3.794724, 7.702762, 11.383661], [3.794426, 5.135236, 10.612307], [1.892122, 6.832235, 9.723879], [3.79514, 8.528445, 8.846435], [3.794992, 5.961081, 8.071635], [5.706403, 7.681713, 7.174422], [1.902391, 5.136218, 6.266394], [3.795158, 6.864898, 5.645256], [3.792479, 0.839, 15.019715], [5.698899, 2.486923, 16.194365], [3.801329, 4.219156, 16.849151], [3.80289, 1.652965, 17.730223], [5.698454, 3.382447, 18.617601], [5.69864, 0.8228, 19.43541], [5.69699, 1.661364, 0.839192], [7.598238, 3.377569, 1.743478], [7.598661, 0.848379, 2.63544], [5.687799, 2.537651, 3.270257], [5.633093, 8.588166, 4.510019], [5.694254, 2.561998, 13.825619], [7.595131, 4.276411, 13.184685], [3.794573, 1.730384, 12.27813], [5.695283, 3.458399, 11.383707], [5.692115, 0.885824, 10.611833], [3.794671, 2.584941, 9.733596], [5.698687, 4.288622, 8.844134], [5.697206, 1.712955, 8.075024], [7.595291, 3.438105, 7.191175], [3.795216, 0.890373, 6.295361], [5.692267, 2.618947, 5.647685], [5.696845, 5.088654, 15.014252], [7.597682, 6.742894, 16.194153], [5.69848, 8.466641, 16.848647], [5.698895, 5.908743, 17.722727], [7.594281, 7.628019, 18.626402], [7.594413, 5.065683, 19.436491], [7.598083, 5.885257, 0.803708], [1.897476, 7.642067, 1.774018], [1.912611, 5.060517, 2.624552], [7.599609, 6.712683, 3.153149], [7.595282, 4.189963, 4.497599], [7.59355, 6.808946, 13.824088], [1.895823, 8.52256, 13.190967], [5.695297, 5.979079, 12.274593], [7.594131, 7.705214, 11.38184], [7.594611, 5.138828, 10.598738], [5.697114, 6.832162, 9.7237], [7.594635, 8.530456, 8.84059], [7.594854, 5.980571, 8.032174], [1.884985, 7.681337, 7.174894], [5.688046, 5.136106, 6.26634], [7.59407, 6.85898, 5.502109]]}, "relaxed_by_dft_angstrom": {"symbols": ["Rh", "Rh", "Rh", "Rh", "Rh", "Rh", "Rh", "Rh", "Rh", "Rh", "Rh", "Rh", "Rh", "Rh", "Rh", "Rh", "Rh", "Rh", "Rh", "Rh", "Rh", "Rh", "Rh", "Rh", "Rh", "Rh", "Rh", "Rh", "Rh", "Rh", "Rh", "Rh", "Rh", "Rh", "Rh", "Rh", "Rh", "Rh", "Rh", "Rh", "Rh", "Rh", "Rh", "Rh", "Rh", "Rh", "Rh", "Rh", "Rh", "Rh", "Rh", "Rh", "Rh", "Rh", "Rh", "Rh", "Rh", "Rh", "Rh", "Rh", "Rh", "Rh", "Rh", "Rh", "Rh", "Rh", "Rh", "Rh", "Rh", "Rh", "Rh", "Rh", "Rh", "Rh", "Rh", "Se", "Rh", "Rh", "Rh", "Rh", "Rh", "Rh", "Rh", "Rh", "Rh", "Rh", "Rh", "Rh"], "cell": [[7.5994, 0.0, 0.0], [0.0, 8.496387, 0.0], [1.89985, 0.849639, 19.427952]], "positions": [[7.600094, 0.835236, 15.016414], [1.897732, 2.47608, 16.203552], [7.596253, 4.211939, 16.851278], [7.593856, 1.646232, 17.726831], [1.898099, 3.379682, 18.624082], [9.497219, 0.819431, 19.458447], [1.899072, 1.65798, 0.839675], [3.797505, 3.3822, 1.740943], [3.797822, 0.821667, 2.607874], [1.912666, 2.532742, 3.274401], [1.96709, 8.586684, 4.517739], [1.895838, 2.569974, 13.831329], [3.796669, 4.279567, 13.189718], [7.595684, 1.731365, 12.281622], [1.895522, 3.462577, 11.384076], [1.898086, 0.889809, 10.60925], [7.595595, 2.589147, 9.736666], [1.890829, 4.291295, 8.842396], [1.895598, 1.713252, 8.075903], [3.795817, 3.438127, 7.194008], [7.595495, 0.884586, 6.26359], [1.900822, 2.620821, 5.654797], [1.895268, 5.086581, 15.018169], [3.799425, 6.733198, 16.195881], [1.897501, 8.461843, 16.861824], [1.898027, 5.893887, 17.70522], [3.801648, 7.619683, 18.623815], [3.802333, 5.062711, 19.444357], [3.797633, 5.906823, 0.844823], [5.689588, 7.641078, 1.76022], [5.692488, 5.057841, 2.636364], [3.798104, 6.77836, 3.290847], [3.796615, 4.260266, 4.474793], [3.795108, 6.814295, 13.827433], [5.694135, 8.528436, 13.191398], [1.894994, 5.98257, 12.27759], [3.795603, 7.708037, 11.382209], [3.795383, 5.140724, 10.611571], [1.892327, 6.835362, 9.722393], [3.795898, 8.53029, 8.84337], [3.796011, 5.963302, 8.075066], [5.712097, 7.684949, 7.162342], [1.900638, 5.136528, 6.263839], [3.79537, 6.856525, 5.650825], [3.793104, 0.83446, 15.019177], [5.698307, 2.484428, 16.195594], [3.798394, 4.212285, 16.850001], [3.801154, 1.646749, 17.7269], [5.697281, 3.379489, 18.621758], [5.697339, 0.823067, 19.43331], [5.695891, 1.65812, 0.839392], [7.597522, 3.373445, 1.743108], [7.597237, 0.841264, 2.637221], [5.682867, 2.533028, 3.274277], [5.626286, 8.586578, 4.517744], [5.694483, 2.567814, 13.82877], [7.594588, 4.282341, 13.184207], [3.795224, 1.732926, 12.281923], [5.695732, 3.463882, 11.38329], [5.693118, 0.890267, 10.610051], [3.795563, 2.587839, 9.737547], [5.700834, 4.29107, 8.842483], [5.696505, 1.713562, 8.076261], [7.595716, 3.438966, 7.18773], [3.796167, 0.891456, 6.293136], [5.690885, 2.620618, 5.654756], [5.697493, 5.087787, 15.016393], [7.596064, 6.732389, 16.195363], [5.697754, 8.459381, 16.848183], [5.697345, 5.901891, 17.725154], [7.593247, 7.619628, 18.623744], [7.592926, 5.062758, 19.444145], [7.597228, 5.876062, 0.807487], [1.905949, 7.640962, 1.760376], [1.903017, 5.057823, 2.637259], [7.597391, 6.766699, 3.124474], [7.596005, 4.186123, 4.507101], [7.595247, 6.817327, 13.825415], [1.897393, 8.52813, 13.190502], [5.69618, 5.984036, 12.276427], [7.595316, 7.71016, 11.379435], [7.59565, 5.143181, 10.601304], [5.698803, 6.834861, 9.721724], [7.595227, 8.533667, 8.836833], [7.595443, 5.981096, 8.030923], [1.879436, 7.684511, 7.162256], [5.691043, 5.136767, 6.263339], [7.595528, 6.844938, 5.481471]]}}, {"cell": "Σ5(210) tilt boundary with one Se", "site": "in place of one Rh, 0.1 Å from site 1, with like sites only 2.37 Å apart, 10 neighbours at 2.35–3.00 Å and the next at 3.49", "energy_from_the_grain_eV": -1.497, "k_mesh": [4, 4, 2], "energy_eV": -563595.4705469327, "stress_GPa": [[2.2528, 0.0039, 0.0037], [0.0039, 2.62, 0.1484], [0.0037, 0.1484, -0.3114]], "total_site_moment_bohr_magnetons": 0.0, "start_made_by": "relaxation in the learned potential PET-OMat", "start_angstrom": {"symbols": ["Rh", "Rh", "Rh", "Rh", "Rh", "Rh", "Rh", "Rh", "Rh", "Rh", "Rh", "Rh", "Rh", "Rh", "Rh", "Rh", "Rh", "Rh", "Rh", "Rh", "Rh", "Rh", "Rh", "Rh", "Rh", "Rh", "Rh", "Rh", "Rh", "Rh", "Rh", "Rh", "Rh", "Rh", "Rh", "Rh", "Rh", "Rh", "Rh", "Rh", "Rh", "Rh", "Rh", "Rh", "Rh", "Rh", "Rh", "Rh", "Rh", "Rh", "Rh", "Rh", "Rh", "Rh", "Rh", "Se", "Rh", "Rh", "Rh", "Rh", "Rh", "Rh", "Rh", "Rh", "Rh", "Rh", "Rh", "Rh", "Rh", "Rh", "Rh", "Rh", "Rh", "Rh", "Rh", "Rh", "Rh", "Rh", "Rh", "Rh", "Rh", "Rh", "Rh", "Rh", "Rh", "Rh", "Rh", "Rh"], "cell": [[7.5994, 0.0, 0.0], [0.0, 8.496387, 0.0], [1.89985, 0.849639, 19.427952]], "positions": [[7.6649, 0.769672, 15.06784], [1.899124, 2.51247, 16.202698], [7.605319, 4.240226, 16.852234], [7.584659, 1.682463, 17.712032], [1.898646, 3.404349, 18.625213], [9.498369, 0.847705, 19.444667], [1.902542, 1.681727, 0.828321], [3.799066, 3.39949, 1.724079], [3.799119, 0.847536, 2.602326], [1.901664, 2.567766, 3.261891], [1.895649, 8.513809, 4.452218], [1.894312, 2.546973, 13.838539], [3.796267, 4.267831, 13.227773], [7.606225, 1.703909, 12.292943], [1.894726, 3.43888, 11.396018], [1.894547, 0.861964, 10.600183], [7.598807, 2.568116, 9.728607], [1.895413, 4.264183, 8.84894], [1.895061, 1.695981, 8.068098], [3.794132, 3.412587, 7.181652], [7.593836, 0.86588, 6.269125], [1.894993, 2.588493, 5.631799], [1.895942, 5.096978, 15.027193], [3.795265, 6.756868, 16.208776], [1.898676, 8.488292, 16.881986], [1.898778, 5.925368, 17.733185], [3.80146, 7.653983, 18.628576], [3.801726, 5.088583, 19.442049], [3.798433, 5.926164, 0.841592], [5.700565, 7.655648, 1.737417], [5.69798, 5.095168, 2.605114], [3.798725, 6.818544, 3.267263], [3.796733, 4.262718, 4.44794], [3.785478, 6.798373, 13.829051], [5.694685, 8.502141, 13.228511], [1.895216, 5.969203, 12.272022], [3.793283, 7.679943, 11.391023], [3.791292, 5.11703, 10.61363], [1.894732, 6.810197, 9.728628], [3.791656, 8.517697, 8.854856], [3.794065, 5.942965, 8.072507], [5.695472, 7.663907, 7.189025], [1.896059, 5.115231, 6.265774], [3.795084, 6.837625, 5.636237], [3.726636, 0.769775, 15.06837], [5.698272, 2.526138, 16.055479], [3.790946, 4.240551, 16.852306], [3.812781, 1.682401, 17.711717], [5.698512, 3.383666, 18.583139], [5.698786, 0.845048, 19.43816], [5.694629, 1.681969, 0.828933], [7.598288, 3.405357, 1.738942], [7.598425, 0.850854, 2.605189], [5.696123, 2.568555, 3.263483], [5.696997, 8.514248, 4.453541], [5.693811, 2.565202, 13.704784], [7.593252, 4.268895, 13.225807], [3.782786, 1.703828, 12.292413], [5.69441, 3.453426, 11.359021], [5.694294, 0.861392, 10.624424], [3.790357, 2.568004, 9.728273], [5.695005, 4.267774, 8.836419], [5.695018, 1.693853, 8.079165], [7.596755, 3.413067, 7.181515], [3.796575, 0.866023, 6.268585], [5.695056, 2.586002, 5.634741], [5.696024, 5.191732, 15.064341], [7.602254, 6.756859, 16.208869], [5.698327, 8.49207, 16.848769], [5.698696, 5.924011, 17.732969], [7.595453, 7.654033, 18.628551], [7.595693, 5.088631, 19.442175], [7.598232, 5.928435, 0.839383], [1.897038, 7.655709, 1.737099], [1.899686, 5.094886, 2.604187], [7.598659, 6.818352, 3.266703], [7.595809, 4.265058, 4.452752], [7.603483, 6.798558, 13.829111], [1.895416, 8.507786, 13.195573], [5.694753, 5.96818, 12.28424], [7.595717, 7.680145, 11.391105], [7.597735, 5.117047, 10.613799], [5.694709, 6.81161, 9.734359], [7.59837, 8.517767, 8.855095], [7.5958, 5.942845, 8.072889], [1.895712, 7.66185, 7.183921], [5.694717, 5.114112, 6.271016], [7.594736, 6.837096, 5.636141]]}, "relaxed_by_dft_angstrom": {"symbols": ["Rh", "Rh", "Rh", "Rh", "Rh", "Rh", "Rh", "Rh", "Rh", "Rh", "Rh", "Rh", "Rh", "Rh", "Rh", "Rh", "Rh", "Rh", "Rh", "Rh", "Rh", "Rh", "Rh", "Rh", "Rh", "Rh", "Rh", "Rh", "Rh", "Rh", "Rh", "Rh", "Rh", "Rh", "Rh", "Rh", "Rh", "Rh", "Rh", "Rh", "Rh", "Rh", "Rh", "Rh", "Rh", "Rh", "Rh", "Rh", "Rh", "Rh", "Rh", "Rh", "Rh", "Rh", "Rh", "Se", "Rh", "Rh", "Rh", "Rh", "Rh", "Rh", "Rh", "Rh", "Rh", "Rh", "Rh", "Rh", "Rh", "Rh", "Rh", "Rh", "Rh", "Rh", "Rh", "Rh", "Rh", "Rh", "Rh", "Rh", "Rh", "Rh", "Rh", "Rh", "Rh", "Rh", "Rh", "Rh"], "cell": [[7.5994, 0.0, 0.0], [0.0, 8.496387, 0.0], [1.89985, 0.849639, 19.427952]], "positions": [[7.673432, 0.769735, 15.074295], [1.897915, 2.521, 16.209142], [7.60067, 4.239693, 16.852532], [7.577746, 1.679766, 17.69942], [1.897722, 3.403957, 18.626684], [9.497043, 0.846782, 19.443461], [1.901793, 1.678269, 0.825032], [3.797247, 3.397701, 1.725703], [3.798051, 0.84298, 2.599598], [1.900291, 2.560242, 3.263281], [1.896671, 8.513418, 4.450503], [1.895836, 2.554835, 13.847], [3.797162, 4.271343, 13.233397], [7.607002, 1.699835, 12.296775], [1.895851, 3.432979, 11.393238], [1.895691, 0.861557, 10.601483], [7.599545, 2.571954, 9.728858], [1.896202, 4.266969, 8.850147], [1.895862, 1.69705, 8.069423], [3.79566, 3.41814, 7.178482], [7.594795, 0.867224, 6.267524], [1.895742, 2.593084, 5.633417], [1.896285, 5.094785, 15.030443], [3.79247, 6.757659, 16.215019], [1.897505, 8.48643, 16.883203], [1.897767, 5.923415, 17.733154], [3.799714, 7.656167, 18.62972], [3.80182, 5.086849, 19.443089], [3.797228, 5.921738, 0.842887], [5.700542, 7.654958, 1.736203], [5.696761, 5.090665, 2.605277], [3.798562, 6.814466, 3.26857], [3.796806, 4.261305, 4.447803], [3.778039, 6.800885, 13.832925], [5.695618, 8.499432, 13.223707], [1.895843, 5.963023, 12.284426], [3.794562, 7.681716, 11.389852], [3.790785, 5.116386, 10.618236], [1.895733, 6.81032, 9.730154], [3.792327, 8.518557, 8.85161], [3.796678, 5.944273, 8.074371], [5.695824, 7.666933, 7.187669], [1.896318, 5.115603, 6.267744], [3.794685, 6.841291, 5.637243], [3.719661, 0.769709, 15.073693], [5.697326, 2.536646, 16.030738], [3.793786, 4.239757, 16.852532], [3.816866, 1.679724, 17.699394], [5.697662, 3.385026, 18.580597], [5.697591, 0.843386, 19.436906], [5.693369, 1.678864, 0.82566], [7.597565, 3.403444, 1.737231], [7.597131, 0.847853, 2.603975], [5.695276, 2.562371, 3.263536], [5.696753, 8.514062, 4.452673], [5.695183, 2.546294, 13.680058], [7.594731, 4.271349, 13.23334], [3.78427, 1.699882, 12.296105], [5.695473, 3.460304, 11.363169], [5.695665, 0.866192, 10.622178], [3.791725, 2.57176, 9.728117], [5.695344, 4.267651, 8.836875], [5.696006, 1.695245, 8.077321], [7.595771, 3.417661, 7.179083], [3.796583, 0.868054, 6.268402], [5.695509, 2.589739, 5.634199], [5.696786, 5.196723, 15.073346], [7.602919, 6.757542, 16.215188], [5.697353, 8.48995, 16.848176], [5.697341, 5.923873, 17.730169], [7.595006, 7.656301, 18.629803], [7.593072, 5.087071, 19.443629], [7.597511, 5.924296, 0.841154], [1.894771, 7.655057, 1.736263], [1.898506, 5.090107, 2.607095], [7.59679, 6.816422, 3.268784], [7.596772, 4.262604, 4.451945], [7.61221, 6.801069, 13.832818], [1.896178, 8.512439, 13.190625], [5.695501, 5.971648, 12.288189], [7.5962, 7.681707, 11.389872], [7.600116, 5.116351, 10.618187], [5.695661, 6.811585, 9.734015], [7.598887, 8.518645, 8.851839], [7.594784, 5.944058, 8.074676], [1.895923, 7.664739, 7.180769], [5.695551, 5.116216, 6.265107], [7.596529, 6.838693, 5.63687]]}}, {"cell": "Σ5(210) tilt boundary with one Se", "site": "in place of one Rh, 1.2 Å from site 3, 6 neighbours at 2.44–2.57 Å and the next at 3.12", "energy_from_the_grain_eV": -1.014, "k_mesh": [4, 4, 2], "energy_eV": -563594.9735266097, "stress_GPa": [[1.7223, -0.0038, -0.0026], [-0.0038, 2.5871, -0.0758], [-0.0026, -0.0758, -1.7399]], "total_site_moment_bohr_magnetons": 0.0, "start_made_by": "relaxation in the learned potential PET-OMat", "start_angstrom": {"symbols": ["Rh", "Rh", "Rh", "Rh", "Rh", "Rh", "Rh", "Rh", "Rh", "Rh", "Rh", "Rh", "Rh", "Rh", "Rh", "Rh", "Rh", "Rh", "Rh", "Rh", "Rh", "Rh", "Rh", "Rh", "Rh", "Rh", "Rh", "Rh", "Rh", "Rh", "Rh", "Rh", "Rh", "Rh", "Rh", "Rh", "Rh", "Rh", "Rh", "Rh", "Rh", "Rh", "Rh", "Rh", "Rh", "Rh", "Rh", "Rh", "Rh", "Rh", "Rh", "Rh", "Rh", "Rh", "Rh", "Rh", "Se", "Rh", "Rh", "Rh", "Rh", "Rh", "Rh", "Rh", "Rh", "Rh", "Rh", "Rh", "Rh", "Rh", "Rh", "Rh", "Rh", "Rh", "Rh", "Rh", "Rh", "Rh", "Rh", "Rh", "Rh", "Rh", "Rh", "Rh", "Rh", "Rh", "Rh", "Rh"], "cell": [[7.5994, 0.0, 0.0], [0.0, 8.496387, 0.0], [1.89985, 0.849639, 19.427952]], "positions": [[7.595469, 0.845344, 14.999077], [1.943667, 2.548929, 16.198246], [7.596767, 4.274904, 16.797838], [7.597988, 1.731988, 17.718191], [1.882046, 3.464071, 18.62869], [9.494759, 0.901951, 19.442165], [1.898292, 1.740269, 0.834559], [3.800466, 3.462336, 1.737748], [3.796677, 0.901673, 2.604443], [1.89789, 2.633141, 3.256077], [1.894557, 8.521925, 4.432124], [1.866006, 2.513582, 13.790763], [3.794946, 4.223185, 13.095051], [7.59498, 1.653734, 12.215786], [1.890307, 3.390632, 11.354845], [1.902852, 0.802145, 10.603919], [7.595016, 2.521882, 9.713906], [1.891619, 4.216858, 8.81957], [1.903342, 1.647008, 8.067743], [3.795795, 3.371115, 7.159552], [7.594789, 0.828591, 6.260119], [1.89337, 2.533966, 5.621915], [2.101688, 5.154177, 15.049929], [3.797805, 6.865732, 16.209331], [1.889887, 8.53898, 16.84917], [1.887759, 5.999371, 17.741118], [3.798219, 7.705107, 18.639665], [3.798461, 5.151182, 19.456954], [3.802606, 5.986426, 0.842794], [5.6992, 7.709572, 1.74206], [5.698263, 5.151904, 2.625734], [3.796908, 6.883342, 3.256478], [3.795515, 4.267597, 4.432862], [3.795221, 6.771756, 13.791869], [5.725522, 8.456537, 13.192961], [1.920564, 5.925446, 12.20047], [3.795249, 7.637067, 11.366655], [3.795222, 5.057334, 10.560437], [1.895186, 6.763781, 9.697062], [3.795648, 8.462318, 8.819738], [3.795563, 5.890367, 8.046434], [5.695488, 7.622864, 7.164413], [1.897328, 5.075503, 6.24593], [3.794588, 6.789355, 5.616586], [3.795755, 0.868436, 15.000825], [5.652253, 2.548438, 16.197859], [3.797424, 4.297423, 16.925051], [3.798292, 1.721109, 17.744079], [5.714086, 3.463944, 18.628573], [5.701045, 0.902013, 19.442223], [5.697842, 1.735387, 0.839434], [7.596046, 3.462892, 1.737373], [7.599808, 0.900987, 2.604038], [5.698475, 2.630319, 3.25727], [5.699096, 8.520919, 4.428514], [5.725334, 2.513657, 13.790467], [7.595798, 4.149557, 14.315417], [3.795571, 1.66405, 12.268536], [5.698138, 3.390262, 11.354033], [5.687582, 0.802002, 10.604214], [3.795187, 2.513412, 9.713187], [5.699596, 4.216989, 8.818902], [5.687779, 1.646828, 8.068019], [7.595823, 3.369028, 7.167207], [3.796151, 0.828493, 6.249792], [5.697352, 2.535016, 5.622269], [5.489923, 5.153818, 15.047015], [7.598442, 6.866047, 16.148729], [5.706086, 8.53865, 16.849], [5.708213, 5.998742, 17.740274], [7.597515, 7.70571, 18.627717], [7.597622, 5.153781, 19.445965], [7.593263, 5.985835, 0.842319], [1.897556, 7.714427, 1.740638], [1.898537, 5.150545, 2.610959], [7.599239, 6.882446, 3.261001], [7.597769, 4.268736, 4.432908], [7.595135, 6.584029, 13.767219], [1.866036, 8.457508, 13.191643], [5.669558, 5.924769, 12.200671], [7.594645, 7.614094, 11.382703], [7.594628, 5.058174, 10.596713], [5.695383, 6.763664, 9.697356], [7.595138, 8.465433, 8.838944], [7.595067, 5.89846, 8.049801], [1.896399, 7.623007, 7.165374], [5.693803, 5.075994, 6.245274], [7.595655, 6.787356, 5.626632]]}, "relaxed_by_dft_angstrom": {"symbols": ["Rh", "Rh", "Rh", "Rh", "Rh", "Rh", "Rh", "Rh", "Rh", "Rh", "Rh", "Rh", "Rh", "Rh", "Rh", "Rh", "Rh", "Rh", "Rh", "Rh", "Rh", "Rh", "Rh", "Rh", "Rh", "Rh", "Rh", "Rh", "Rh", "Rh", "Rh", "Rh", "Rh", "Rh", "Rh", "Rh", "Rh", "Rh", "Rh", "Rh", "Rh", "Rh", "Rh", "Rh", "Rh", "Rh", "Rh", "Rh", "Rh", "Rh", "Rh", "Rh", "Rh", "Rh", "Rh", "Rh", "Se", "Rh", "Rh", "Rh", "Rh", "Rh", "Rh", "Rh", "Rh", "Rh", "Rh", "Rh", "Rh", "Rh", "Rh", "Rh", "Rh", "Rh", "Rh", "Rh", "Rh", "Rh", "Rh", "Rh", "Rh", "Rh", "Rh", "Rh", "Rh", "Rh", "Rh", "Rh"], "cell": [[7.5994, 0.0, 0.0], [0.0, 8.496387, 0.0], [1.89985, 0.849639, 19.427952]], "positions": [[7.595968, 0.825086, 14.97479], [1.952277, 2.56358, 16.196062], [7.596886, 4.284118, 16.816307], [7.596943, 1.744938, 17.711794], [1.88302, 3.472884, 18.63006], [9.492115, 0.907854, 19.441808], [1.897638, 1.744619, 0.837896], [3.799452, 3.473519, 1.740808], [3.796195, 0.909429, 2.605933], [1.896376, 2.643697, 3.256516], [1.895123, 8.52515, 4.436082], [1.857895, 2.487033, 13.789431], [3.795842, 4.219442, 13.097684], [7.595602, 1.636065, 12.219562], [1.888246, 3.382913, 11.359553], [1.903646, 0.797189, 10.602403], [7.595533, 2.51656, 9.715722], [1.891958, 4.209393, 8.822326], [1.904785, 1.640257, 8.069803], [3.79576, 3.36832, 7.15706], [7.594798, 0.824102, 6.259494], [1.894552, 2.525974, 5.620934], [2.105471, 5.161612, 15.053125], [3.797562, 6.882365, 16.208293], [1.888413, 8.550128, 16.851643], [1.891349, 6.007365, 17.73612], [3.797971, 7.71774, 18.635771], [3.798053, 5.159379, 19.457468], [3.804241, 5.994807, 0.841561], [5.698704, 7.718021, 1.744266], [5.696875, 5.160973, 2.626484], [3.794547, 6.893839, 3.256617], [3.795647, 4.271534, 4.430434], [3.795678, 6.76199, 13.790399], [5.720573, 8.443459, 13.181687], [1.921013, 5.912281, 12.209528], [3.795608, 7.639455, 11.365187], [3.795592, 5.049398, 10.561114], [1.895659, 6.754022, 9.697246], [3.796299, 8.449265, 8.819259], [3.796315, 5.880829, 8.050135], [5.695221, 7.61918, 7.161664], [1.897243, 5.069093, 6.244731], [3.794535, 6.781247, 5.615178], [3.796373, 0.871104, 14.992196], [5.642813, 2.563364, 16.196181], [3.797297, 4.302719, 16.92617], [3.797453, 1.728442, 17.751852], [5.711975, 3.472438, 18.630011], [5.702293, 0.908133, 19.442788], [5.697262, 1.742696, 0.839531], [7.595083, 3.475396, 1.739818], [7.598819, 0.909932, 2.603964], [5.698482, 2.642298, 3.256717], [5.698764, 8.524241, 4.424181], [5.733388, 2.48678, 13.789534], [7.59602, 4.160519, 14.35402], [3.795897, 1.657592, 12.274859], [5.702969, 3.382827, 11.358964], [5.687839, 0.79726, 10.602437], [3.795796, 2.505521, 9.707434], [5.700045, 4.209826, 8.821732], [5.687309, 1.640032, 8.070072], [7.595948, 3.364734, 7.167159], [3.797326, 0.822049, 6.246769], [5.697458, 2.52786, 5.621151], [5.486292, 5.16025, 15.051158], [7.597811, 6.882692, 16.149942], [5.706381, 8.549587, 16.852122], [5.70363, 6.007074, 17.734693], [7.596789, 7.716194, 18.622995], [7.596419, 5.15743, 19.438124], [7.590254, 5.99321, 0.839602], [1.896286, 7.72331, 1.73846], [1.898111, 5.159089, 2.609655], [7.600356, 6.893544, 3.260621], [7.598148, 4.274559, 4.430442], [7.595098, 6.582208, 13.764082], [1.871334, 8.443357, 13.182298], [5.670414, 5.91204, 12.20916], [7.595515, 7.598065, 11.373179], [7.595632, 5.04492, 10.608041], [5.695955, 6.75393, 9.697328], [7.595495, 8.457094, 8.833156], [7.595205, 5.891051, 8.04458], [1.896935, 7.619765, 7.16334], [5.69496, 5.070056, 6.242919], [7.596722, 6.782042, 5.623738]]}}, {"cell": "Σ5(210) tilt boundary with one Se", "site": "interstitial, 7 neighbours at 2.30–2.47 Å and the next at 2.85", "energy_from_the_grain_eV": -0.973, "k_mesh": [4, 4, 2], "energy_eV": -570010.0516182709, "stress_GPa": [[0.0431, 0.0024, -0.0041], [0.0024, 0.6737, 0.0759], [-0.0041, 0.0759, -4.616]], "total_site_moment_bohr_magnetons": 0.0, "start_made_by": "relaxation in the learned potential PET-OMat", "start_angstrom": {"symbols": ["Rh", "Rh", "Rh", "Rh", "Rh", "Rh", "Rh", "Rh", "Rh", "Rh", "Rh", "Rh", "Rh", "Rh", "Rh", "Rh", "Rh", "Rh", "Rh", "Rh", "Rh", "Rh", "Rh", "Rh", "Rh", "Rh", "Rh", "Rh", "Rh", "Rh", "Rh", "Rh", "Rh", "Rh", "Rh", "Rh", "Rh", "Rh", "Rh", "Rh", "Rh", "Rh", "Rh", "Rh", "Rh", "Rh", "Rh", "Rh", "Rh", "Rh", "Rh", "Rh", "Rh", "Rh", "Rh", "Rh", "Rh", "Rh", "Rh", "Rh", "Rh", "Rh", "Rh", "Rh", "Rh", "Rh", "Rh", "Rh", "Rh", "Rh", "Rh", "Rh", "Rh", "Rh", "Rh", "Rh", "Rh", "Rh", "Rh", "Rh", "Rh", "Rh", "Rh", "Rh", "Rh", "Rh", "Rh", "Rh", "Se"], "cell": [[7.5994, 0.0, 0.0], [0.0, 8.496387, 0.0], [1.89985, 0.849639, 19.427952]], "positions": [[7.593153, 0.840927, 15.004921], [1.891785, 2.523501, 16.175733], [7.590069, 4.247961, 16.820926], [7.590902, 1.683406, 17.683439], [1.892112, 3.419127, 18.581214], [9.491388, 0.84883, 19.392461], [1.88101, 1.691882, 0.767008], [3.791324, 3.441779, 1.677004], [3.79223, 0.815263, 2.417896], [1.782287, 2.603616, 3.212607], [1.80039, 8.433566, 4.455919], [1.889981, 2.521741, 13.822848], [3.789915, 4.240438, 13.209149], [7.588967, 1.695259, 12.298539], [1.891394, 3.42417, 11.413289], [1.889846, 0.846037, 10.649437], [7.588689, 2.550388, 9.775838], [1.904191, 4.256121, 8.89245], [1.880329, 1.679523, 8.138975], [3.78992, 3.424447, 7.243486], [7.588962, 0.842063, 6.351535], [1.77776, 2.605039, 5.688707], [1.889189, 5.084478, 15.008555], [3.787512, 6.770089, 16.181028], [1.892048, 8.492444, 16.821742], [1.891742, 5.935909, 17.699222], [3.792483, 7.661126, 18.590275], [3.804792, 5.106202, 19.399396], [3.791561, 5.947436, 0.80682], [5.695131, 7.65027, 1.688551], [5.707177, 5.130387, 2.552303], [3.792362, 6.824109, 3.257488], [3.7889, 4.362089, 4.455574], [3.788758, 6.762038, 13.832211], [5.691464, 8.487769, 13.214727], [1.887886, 5.942281, 12.297904], [3.789122, 7.662565, 11.43765], [3.789135, 5.099138, 10.644004], [1.890798, 6.795699, 9.768661], [3.789373, 8.483377, 8.934792], [3.789419, 5.93444, 8.103491], [5.692658, 7.635884, 7.23652], [1.873191, 5.129446, 6.322397], [3.789148, 6.819087, 5.643981], [3.785916, 0.841982, 15.001798], [5.691943, 2.527349, 16.177167], [3.793065, 4.248073, 16.820924], [3.79253, 1.683465, 17.683349], [5.691552, 3.416224, 18.592053], [5.69179, 0.837683, 19.350519], [5.702212, 1.692243, 0.767206], [7.591028, 3.45311, 1.624446], [7.590703, 0.845918, 2.521081], [5.799515, 2.603761, 3.212979], [5.778932, 8.432576, 4.455253], [5.688251, 2.520174, 13.825399], [7.588598, 4.24054, 13.207911], [3.789602, 1.69512, 12.296977], [5.68643, 3.423805, 11.413929], [5.688418, 0.846097, 10.649777], [3.789021, 2.549306, 9.764387], [5.674705, 4.25583, 8.89256], [5.69868, 1.679485, 8.139106], [7.589236, 3.431068, 7.303095], [3.789269, 0.812169, 6.454352], [5.801151, 2.604648, 5.68918], [5.690168, 5.088013, 15.005483], [7.595725, 6.769048, 16.179242], [5.691077, 8.487043, 16.784871], [5.691715, 5.938821, 17.692275], [7.590572, 7.660401, 18.588601], [7.578691, 5.106241, 19.399688], [7.591157, 5.95612, 0.801759], [1.88828, 7.650707, 1.689571], [1.877247, 5.130796, 2.552689], [7.591268, 6.831494, 3.24834], [7.590051, 4.242973, 4.449086], [7.589259, 6.766525, 13.828119], [1.887384, 8.488043, 13.214264], [5.691002, 5.942642, 12.298105], [7.588425, 7.667021, 11.413567], [7.588602, 5.096085, 10.639737], [5.687429, 6.795649, 9.768353], [7.589228, 8.492062, 8.89617], [7.589105, 5.939855, 8.109899], [1.887414, 7.636544, 7.236628], [5.706311, 5.129534, 6.322859], [7.589423, 6.823877, 5.654497], [3.790499, 1.929064, 4.440433]]}, "relaxed_by_dft_angstrom": {"symbols": ["Rh", "Rh", "Rh", "Rh", "Rh", "Rh", "Rh", "Rh", "Rh", "Rh", "Rh", "Rh", "Rh", "Rh", "Rh", "Rh", "Rh", "Rh", "Rh", "Rh", "Rh", "Rh", "Rh", "Rh", "Rh", "Rh", "Rh", "Rh", "Rh", "Rh", "Rh", "Rh", "Rh", "Rh", "Rh", "Rh", "Rh", "Rh", "Rh", "Rh", "Rh", "Rh", "Rh", "Rh", "Rh", "Rh", "Rh", "Rh", "Rh", "Rh", "Rh", "Rh", "Rh", "Rh", "Rh", "Rh", "Rh", "Rh", "Rh", "Rh", "Rh", "Rh", "Rh", "Rh", "Rh", "Rh", "Rh", "Rh", "Rh", "Rh", "Rh", "Rh", "Rh", "Rh", "Rh", "Rh", "Rh", "Rh", "Rh", "Rh", "Rh", "Rh", "Rh", "Rh", "Rh", "Rh", "Rh", "Rh", "Se"], "cell": [[7.5994, 0.0, 0.0], [0.0, 8.496387, 0.0], [1.89985, 0.849639, 19.427952]], "positions": [[7.594507, 0.840776, 15.004111], [1.891217, 2.521842, 16.178371], [7.588929, 4.246146, 16.816329], [7.589408, 1.680189, 17.680556], [1.891213, 3.422736, 18.57919], [9.490169, 0.844783, 19.389715], [1.875792, 1.689132, 0.768154], [3.790928, 3.433882, 1.675645], [3.791024, 0.819212, 2.419791], [1.777048, 2.603917, 3.215275], [1.78705, 8.402409, 4.45334], [1.889934, 2.522144, 13.824511], [3.789997, 4.242415, 13.213618], [7.589222, 1.695535, 12.299887], [1.890843, 3.425439, 11.414583], [1.890504, 0.847393, 10.652562], [7.589501, 2.553984, 9.776286], [1.904941, 4.258218, 8.893534], [1.877897, 1.682816, 8.138769], [3.789961, 3.423901, 7.241443], [7.589779, 0.839583, 6.351295], [1.772148, 2.611938, 5.688976], [1.889848, 5.083513, 15.003519], [3.786517, 6.765511, 16.181794], [1.891375, 8.489435, 16.822632], [1.891177, 5.934551, 17.701405], [3.79656, 7.663051, 18.588819], [3.804122, 5.106766, 19.397031], [3.791051, 5.945585, 0.808159], [5.694134, 7.6532, 1.691059], [5.698371, 5.129631, 2.54701], [3.79085, 6.819942, 3.257916], [3.790803, 4.361216, 4.457162], [3.788718, 6.765126, 13.83459], [5.691871, 8.488759, 13.22022], [1.888008, 5.943284, 12.30035], [3.790307, 7.661615, 11.437538], [3.789867, 5.100846, 10.647059], [1.894615, 6.799362, 9.769471], [3.790157, 8.495452, 8.922474], [3.789898, 5.933983, 8.104988], [5.692151, 7.642423, 7.232539], [1.879659, 5.133641, 6.32645], [3.790206, 6.817528, 5.644347], [3.785666, 0.840957, 15.001382], [5.690815, 2.523245, 16.178372], [3.792086, 4.245079, 16.817708], [3.792132, 1.679855, 17.681824], [5.690283, 3.418936, 18.589443], [5.691091, 0.847009, 19.362025], [5.705924, 1.689188, 0.767552], [7.590521, 3.451547, 1.635478], [7.590383, 0.840613, 2.515881], [5.804389, 2.60409, 3.215091], [5.794053, 8.40204, 4.454546], [5.689293, 2.522768, 13.826043], [7.589536, 4.240555, 13.210384], [3.790114, 1.695478, 12.299174], [5.688644, 3.425854, 11.414446], [5.688923, 0.847022, 10.653163], [3.789897, 2.551379, 9.767198], [5.675045, 4.258283, 8.893239], [5.702335, 1.682753, 8.138698], [7.589924, 3.435527, 7.291362], [3.789713, 0.82094, 6.45036], [5.808021, 2.612375, 5.688921], [5.690598, 5.087664, 15.003735], [7.595326, 6.767778, 16.180228], [5.68973, 8.482679, 16.779178], [5.690659, 5.938169, 17.691093], [7.584983, 7.661986, 18.58688], [7.577284, 5.10641, 19.396558], [7.590242, 5.951603, 0.80182], [1.887416, 7.653351, 1.691355], [1.883226, 5.129313, 2.54751], [7.59051, 6.820315, 3.243581], [7.590185, 4.266266, 4.447778], [7.590004, 6.76583, 13.829317], [1.887918, 8.488912, 13.216236], [5.691425, 5.94404, 12.30086], [7.589156, 7.668665, 11.412751], [7.589234, 5.097673, 10.638764], [5.685196, 6.798779, 9.769382], [7.589727, 8.490724, 8.895357], [7.590165, 5.939349, 8.111561], [1.888179, 7.642352, 7.232148], [5.700351, 5.133608, 6.327395], [7.589803, 6.816727, 5.661613], [3.790651, 1.930037, 4.438494]]}}, {"cell": "clean Σ9(221) tilt boundary", "k_mesh": [4, 4, 2], "energy_eV": -615856.3910071611, "stress_GPa": [[0.2942, -0.0, -0.0], [-0.0, -0.4854, -0.0], [-0.0, -0.0, -0.7075]], "total_site_moment_bohr_magnetons": 0.0, "start_made_by": "relaxation in the learned potential PET-OMat", "start_angstrom": {"symbols": ["Rh", "Rh", "Rh", "Rh", "Rh", "Rh", "Rh", "Rh", "Rh", "Rh", "Rh", "Rh", "Rh", "Rh", "Rh", "Rh", "Rh", "Rh", "Rh", "Rh", "Rh", "Rh", "Rh", "Rh", "Rh", "Rh", "Rh", "Rh", "Rh", "Rh", "Rh", "Rh", "Rh", "Rh", "Rh", "Rh", "Rh", "Rh", "Rh", "Rh", "Rh", "Rh", "Rh", "Rh", "Rh", "Rh", "Rh", "Rh", "Rh", "Rh", "Rh", "Rh", "Rh", "Rh", "Rh", "Rh", "Rh", "Rh", "Rh", "Rh", "Rh", "Rh", "Rh", "Rh", "Rh", "Rh", "Rh", "Rh", "Rh", "Rh", "Rh", "Rh", "Rh", "Rh", "Rh", "Rh", "Rh", "Rh", "Rh", "Rh", "Rh", "Rh", "Rh", "Rh", "Rh", "Rh", "Rh", "Rh", "Rh", "Rh", "Rh", "Rh", "Rh", "Rh", "Rh", "Rh"], "cell": [[8.060381, -0.0, -0.0], [-0.0, 8.060381, -0.0], [0.0, 0.0, 20.782022]], "positions": [[3.3586, 7.579174, 16.051456], [4.701997, 1.852554, 16.621307], [3.3586, 4.03587, 17.299337], [4.701997, 6.291034, 17.965432], [3.3586, 0.482644, 18.555604], [4.701997, 2.700612, 19.188815], [3.3586, 4.92499, 19.835748], [4.701997, 7.198304, 20.455529], [0.671807, 1.362302, 0.320441], [2.015203, 3.58027, 0.953652], [0.671807, 5.832261, 1.543824], [2.015203, 0.027043, 2.209919], [0.671807, 2.21036, 2.887949], [2.015203, 4.54412, 3.4578], [0.671807, 6.694467, 4.010562], [2.015203, 2.664277, 5.107683], [2.015203, 5.428828, 15.498694], [3.3586, 1.398637, 14.401573], [2.015203, 3.548984, 13.848811], [3.3586, 5.882744, 13.27896], [2.015203, 8.066061, 12.600929], [3.3586, 2.260843, 11.934835], [2.015203, 4.512834, 11.344663], [3.3586, 6.730802, 10.711452], [2.015203, 0.8948, 10.064519], [3.3586, 3.168114, 9.444737], [2.015203, 5.392493, 8.797804], [3.3586, 7.61046, 8.164593], [2.015203, 1.80207, 7.574421], [3.3586, 4.057234, 6.908327], [2.015203, 6.240551, 6.230296], [3.3586, 0.51393, 5.660445], [6.045394, 7.579174, 16.051456], [7.388791, 1.852554, 16.621307], [6.045394, 4.03587, 17.299337], [7.388791, 6.291034, 17.965432], [6.045394, 0.482644, 18.555604], [7.388791, 2.700612, 19.188815], [6.045394, 4.92499, 19.835748], [7.388791, 7.198304, 20.455529], [3.3586, 1.362302, 0.320441], [4.701997, 3.58027, 0.953652], [3.3586, 5.832261, 1.543824], [4.701997, 0.027043, 2.209919], [3.3586, 2.21036, 2.887949], [4.701997, 4.54412, 3.4578], [3.3586, 6.694467, 4.010562], [4.701997, 2.664277, 5.107683], [4.701997, 5.428828, 15.498694], [6.045394, 1.398637, 14.401573], [4.701997, 3.548984, 13.848811], [6.045394, 5.882744, 13.27896], [4.701997, 8.066061, 12.600929], [6.045394, 2.260843, 11.934835], [4.701997, 4.512834, 11.344663], [6.045394, 6.730802, 10.711452], [4.701997, 0.8948, 10.064519], [6.045394, 3.168114, 9.444737], [4.701997, 5.392493, 8.797804], [6.045394, 7.61046, 8.164593], [4.701997, 1.80207, 7.574421], [6.045394, 4.057234, 6.908327], [4.701997, 6.240551, 6.230296], [6.045394, 0.51393, 5.660445], [0.671807, 7.579174, 16.051456], [2.015203, 1.852554, 16.621307], [0.671807, 4.03587, 17.299337], [2.015203, 6.291034, 17.965432], [0.671807, 0.482644, 18.555604], [2.015203, 2.700612, 19.188815], [0.671807, 4.92499, 19.835748], [2.015203, 7.198304, 20.455529], [6.045394, 1.362302, 0.320441], [7.388791, 3.58027, 0.953652], [6.045394, 5.832261, 1.543824], [7.388791, 0.027043, 2.209919], [6.045394, 2.21036, 2.887949], [7.388791, 4.54412, 3.4578], [6.045394, 6.694467, 4.010562], [7.388791, 2.664277, 5.107683], [7.388791, 5.428828, 15.498694], [0.671807, 1.398637, 14.401573], [7.388791, 3.548984, 13.848811], [0.671807, 5.882744, 13.27896], [7.388791, 8.066061, 12.600929], [0.671807, 2.260843, 11.934835], [7.388791, 4.512834, 11.344663], [0.671807, 6.730802, 10.711452], [7.388791, 0.8948, 10.064519], [0.671807, 3.168114, 9.444737], [7.388791, 5.392493, 8.797804], [0.671807, 7.61046, 8.164593], [7.388791, 1.80207, 7.574421], [0.671807, 4.057234, 6.908327], [7.388791, 6.240551, 6.230296], [0.671807, 0.51393, 5.660445]]}, "relaxed_by_dft_angstrom": {"symbols": ["Rh", "Rh", "Rh", "Rh", "Rh", "Rh", "Rh", "Rh", "Rh", "Rh", "Rh", "Rh", "Rh", "Rh", "Rh", "Rh", "Rh", "Rh", "Rh", "Rh", "Rh", "Rh", "Rh", "Rh", "Rh", "Rh", "Rh", "Rh", "Rh", "Rh", "Rh", "Rh", "Rh", "Rh", "Rh", "Rh", "Rh", "Rh", "Rh", "Rh", "Rh", "Rh", "Rh", "Rh", "Rh", "Rh", "Rh", "Rh", "Rh", "Rh", "Rh", "Rh", "Rh", "Rh", "Rh", "Rh", "Rh", "Rh", "Rh", "Rh", "Rh", "Rh", "Rh", "Rh", "Rh", "Rh", "Rh", "Rh", "Rh", "Rh", "Rh", "Rh", "Rh", "Rh", "Rh", "Rh", "Rh", "Rh", "Rh", "Rh", "Rh", "Rh", "Rh", "Rh", "Rh", "Rh", "Rh", "Rh", "Rh", "Rh", "Rh", "Rh", "Rh", "Rh", "Rh", "Rh"], "cell": [[8.060381, 0.0, 0.0], [0.0, 8.060381, 0.0], [0.0, 0.0, 20.782022]], "positions": [[3.3586, 7.581341, 16.048625], [4.701997, 1.863163, 16.630248], [3.3586, 4.046292, 17.308897], [4.701997, 6.29341, 17.966564], [3.3586, 0.483321, 18.555436], [4.701997, 2.701338, 19.191984], [3.3586, 4.923671, 19.841101], [4.701997, 7.199623, 20.450177], [0.671807, 1.361575, 0.317271], [2.015203, 3.579593, 0.95382], [0.671807, 5.829884, 1.542692], [2.015203, 0.016621, 2.200359], [0.671807, 2.199751, 2.879008], [2.015203, 4.541954, 3.460631], [0.671807, 6.699629, 4.013869], [2.015203, 2.669439, 5.104376], [2.015203, 5.423666, 15.495387], [3.3586, 1.393475, 14.40488], [2.015203, 3.551151, 13.851642], [3.3586, 5.893353, 13.270019], [2.015203, 8.076483, 12.59137], [3.3586, 2.26322, 11.933703], [2.015203, 4.513511, 11.344831], [3.3586, 6.731529, 10.708282], [2.015203, 0.893481, 10.059166], [3.3586, 3.169433, 9.45009], [2.015203, 5.391766, 8.800973], [3.3586, 7.609784, 8.164425], [2.015203, 1.799694, 7.575553], [3.3586, 4.046812, 6.917886], [2.015203, 6.229941, 6.239237], [3.3586, 0.511763, 5.657614], [6.045394, 7.581341, 16.048625], [7.388791, 1.863163, 16.630248], [6.045394, 4.046292, 17.308897], [7.388791, 6.29341, 17.966564], [6.045394, 0.483321, 18.555436], [7.388791, 2.701338, 19.191984], [6.045394, 4.923671, 19.841101], [7.388791, 7.199623, 20.450177], [3.3586, 1.361575, 0.317271], [4.701997, 3.579593, 0.95382], [3.3586, 5.829884, 1.542692], [4.701997, 0.016621, 2.200359], [3.3586, 2.199751, 2.879008], [4.701997, 4.541954, 3.460631], [3.3586, 6.699629, 4.013869], [4.701997, 2.669439, 5.104376], [4.701997, 5.423666, 15.495387], [6.045394, 1.393475, 14.40488], [4.701997, 3.551151, 13.851642], [6.045394, 5.893353, 13.270019], [4.701997, 8.076483, 12.59137], [6.045394, 2.26322, 11.933703], [4.701997, 4.513511, 11.344831], [6.045394, 6.731529, 10.708282], [4.701997, 0.893481, 10.059166], [6.045394, 3.169433, 9.45009], [4.701997, 5.391766, 8.800973], [6.045394, 7.609784, 8.164425], [4.701997, 1.799694, 7.575553], [6.045394, 4.046812, 6.917886], [4.701997, 6.229941, 6.239237], [6.045394, 0.511763, 5.657614], [0.671807, 7.581341, 16.048625], [2.015203, 1.863163, 16.630248], [0.671807, 4.046292, 17.308897], [2.015203, 6.29341, 17.966564], [0.671807, 0.483321, 18.555436], [2.015203, 2.701338, 19.191984], [0.671807, 4.923671, 19.841101], [2.015203, 7.199623, 20.450177], [6.045394, 1.361575, 0.317271], [7.388791, 3.579593, 0.95382], [6.045394, 5.829884, 1.542692], [7.388791, 0.016621, 2.200359], [6.045394, 2.199751, 2.879008], [7.388791, 4.541954, 3.460631], [6.045394, 6.699629, 4.013869], [7.388791, 2.669439, 5.104376], [7.388791, 5.423666, 15.495387], [0.671807, 1.393475, 14.40488], [7.388791, 3.551151, 13.851642], [0.671807, 5.893353, 13.270019], [7.388791, 8.076483, 12.59137], [0.671807, 2.26322, 11.933703], [7.388791, 4.513511, 11.344831], [0.671807, 6.731529, 10.708282], [7.388791, 0.893481, 10.059166], [0.671807, 3.169433, 9.45009], [7.388791, 5.391766, 8.800973], [0.671807, 7.609784, 8.164425], [7.388791, 1.799694, 7.575553], [0.671807, 4.046812, 6.917886], [7.388791, 6.229941, 6.239237], [0.671807, 0.511763, 5.657614]]}}, {"cell": "Σ9(221) tilt boundary with one Se", "site": "in place of one Rh, 0.1 Å from site 2, with like sites only 2.69 Å apart, 10 neighbours at 2.46–2.97 Å and the next at 3.34", "energy_from_the_grain_eV": -0.855, "k_mesh": [4, 4, 2], "energy_eV": -614919.2497944351, "stress_GPa": [[-0.1427, -0.0, -0.0], [-0.0, -0.9413, -0.7534], [-0.0, -0.7534, -1.0141]], "total_site_moment_bohr_magnetons": 0.0, "start_made_by": "relaxation in the learned potential PET-OMat", "start_angstrom": {"symbols": ["Rh", "Rh", "Rh", "Rh", "Rh", "Rh", "Rh", "Rh", "Rh", "Rh", "Rh", "Rh", "Rh", "Rh", "Rh", "Rh", "Rh", "Rh", "Rh", "Rh", "Rh", "Rh", "Rh", "Rh", "Rh", "Rh", "Rh", "Rh", "Rh", "Rh", "Rh", "Rh", "Rh", "Rh", "Rh", "Rh", "Rh", "Rh", "Rh", "Rh", "Rh", "Rh", "Rh", "Rh", "Rh", "Rh", "Rh", "Rh", "Rh", "Rh", "Rh", "Rh", "Rh", "Rh", "Rh", "Rh", "Rh", "Rh", "Rh", "Rh", "Rh", "Rh", "Rh", "Rh", "Se", "Rh", "Rh", "Rh", "Rh", "Rh", "Rh", "Rh", "Rh", "Rh", "Rh", "Rh", "Rh", "Rh", "Rh", "Rh", "Rh", "Rh", "Rh", "Rh", "Rh", "Rh", "Rh", "Rh", "Rh", "Rh", "Rh", "Rh", "Rh", "Rh", "Rh", "Rh"], "cell": [[8.060381, 0.0, 0.0], [0.0, 8.060381, 0.0], [0.0, 0.0, 20.782022]], "positions": [[3.388873, 7.642088, 16.106751], [4.702941, 1.945351, 16.599792], [3.366036, 4.117326, 17.322195], [4.702941, 6.321122, 17.994477], [3.363341, 0.551634, 18.561558], [4.702941, 2.749879, 19.198159], [3.360446, 4.963701, 19.868164], [4.702941, 7.247238, 20.457635], [0.672751, 1.413119, 0.318562], [2.015883, 3.626222, 0.968], [0.672751, 5.873487, 1.552204], [2.016142, 0.058537, 2.206261], [0.672751, 2.241053, 2.863977], [2.015599, 4.570784, 3.491442], [0.672751, 6.733292, 4.012648], [2.0144, 2.64262, 5.100068], [2.017699, 5.466619, 15.478324], [3.364466, 1.344267, 14.384963], [2.013487, 3.501202, 13.901144], [3.360104, 5.82778, 13.243276], [2.017125, 8.020622, 12.587851], [3.358734, 2.227274, 11.941243], [2.019434, 4.457855, 11.341357], [3.358916, 6.685562, 10.701536], [2.014957, 0.856907, 10.067936], [3.360146, 3.131399, 9.451184], [2.016135, 5.35329, 8.79431], [3.359377, 7.573869, 8.167869], [2.015999, 1.769809, 7.58355], [3.360083, 4.014301, 6.917443], [2.015714, 6.193477, 6.227316], [3.359032, 0.494275, 5.681837], [6.01701, 7.642088, 16.106751], [7.351724, 2.006972, 16.584413], [6.039846, 4.117326, 17.322195], [7.372806, 6.327077, 18.014641], [6.042542, 0.551634, 18.561558], [7.39096, 2.755321, 19.194745], [6.045437, 4.963701, 19.868164], [7.394055, 7.257885, 20.455096], [3.356807, 1.409261, 0.321383], [4.702941, 3.629903, 0.956985], [3.358041, 5.875286, 1.55513], [4.702941, 0.059242, 2.206895], [3.361236, 2.243439, 2.871741], [4.702941, 4.569643, 3.483866], [3.359746, 6.732994, 4.013706], [4.702941, 2.643742, 5.100589], [4.702941, 5.484049, 15.489506], [6.041417, 1.344267, 14.384963], [4.702941, 3.523251, 13.898184], [6.045779, 5.82778, 13.243276], [4.702941, 8.020185, 12.591042], [6.047149, 2.227274, 11.941243], [4.702941, 4.461539, 11.342651], [6.046967, 6.685562, 10.701536], [4.702941, 0.856536, 10.066614], [6.045736, 3.131399, 9.451184], [4.702941, 5.354159, 8.796081], [6.046506, 7.573869, 8.167869], [4.702941, 1.768633, 7.581442], [6.0458, 4.014301, 6.917443], [4.702941, 6.195999, 6.228885], [6.046851, 0.494275, 5.681837], [0.672751, 7.517518, 16.089669], [2.054158, 2.006972, 16.584413], [0.672751, 4.123143, 17.323625], [2.033076, 6.327077, 18.014641], [0.672751, 0.55634, 18.472267], [2.014923, 2.755321, 19.194745], [0.672751, 4.966514, 19.862632], [2.011827, 7.257885, 20.455096], [6.049075, 1.409261, 0.321383], [7.39, 3.626222, 0.968], [6.047841, 5.875286, 1.55513], [7.38974, 0.058537, 2.206261], [6.044646, 2.243439, 2.871741], [7.390283, 4.570784, 3.491442], [6.046136, 6.732994, 4.013706], [7.391483, 2.64262, 5.100068], [7.388183, 5.466619, 15.478324], [0.672751, 1.278368, 14.453509], [7.392395, 3.501202, 13.901144], [0.672751, 5.798498, 13.207533], [7.388757, 8.020622, 12.587851], [0.672751, 2.220005, 11.962527], [7.386449, 4.457855, 11.341357], [0.672751, 6.68545, 10.700181], [7.390925, 0.856907, 10.067936], [0.672751, 3.127331, 9.461422], [7.389748, 5.35329, 8.79431], [0.672751, 7.574124, 8.167911], [7.389884, 1.769809, 7.58355], [0.672751, 4.011615, 6.92259], [7.390168, 6.193477, 6.227316], [0.672751, 0.493414, 5.682171]]}, "relaxed_by_dft_angstrom": {"symbols": ["Rh", "Rh", "Rh", "Rh", "Rh", "Rh", "Rh", "Rh", "Rh", "Rh", "Rh", "Rh", "Rh", "Rh", "Rh", "Rh", "Rh", "Rh", "Rh", "Rh", "Rh", "Rh", "Rh", "Rh", "Rh", "Rh", "Rh", "Rh", "Rh", "Rh", "Rh", "Rh", "Rh", "Rh", "Rh", "Rh", "Rh", "Rh", "Rh", "Rh", "Rh", "Rh", "Rh", "Rh", "Rh", "Rh", "Rh", "Rh", "Rh", "Rh", "Rh", "Rh", "Rh", "Rh", "Rh", "Rh", "Rh", "Rh", "Rh", "Rh", "Rh", "Rh", "Rh", "Rh", "Se", "Rh", "Rh", "Rh", "Rh", "Rh", "Rh", "Rh", "Rh", "Rh", "Rh", "Rh", "Rh", "Rh", "Rh", "Rh", "Rh", "Rh", "Rh", "Rh", "Rh", "Rh", "Rh", "Rh", "Rh", "Rh", "Rh", "Rh", "Rh", "Rh", "Rh", "Rh"], "cell": [[8.060381, 0.0, 0.0], [0.0, 8.060381, 0.0], [0.0, 0.0, 20.782022]], "positions": [[3.396968, 7.640266, 16.097332], [4.702941, 1.948167, 16.605249], [3.367649, 4.114574, 17.326502], [4.702941, 6.327296, 17.991493], [3.357619, 0.550854, 18.559526], [4.702941, 2.747943, 19.202521], [3.361484, 4.966324, 19.864025], [4.702941, 7.250047, 20.455522], [0.672751, 1.411954, 0.316159], [2.016221, 3.624478, 0.969015], [0.672751, 5.875621, 1.551627], [2.016336, 0.06043, 2.20893], [0.672751, 2.238186, 2.868429], [2.015693, 4.568317, 3.479598], [0.672751, 6.724919, 4.015793], [2.015815, 2.652125, 5.101202], [2.021994, 5.455182, 15.484549], [3.368477, 1.355404, 14.383834], [2.015832, 3.507348, 13.891132], [3.358232, 5.828388, 13.246816], [2.016003, 8.01901, 12.595376], [3.357289, 2.221053, 11.938493], [2.019759, 4.457674, 11.340147], [3.360411, 6.689135, 10.702928], [2.014871, 0.856426, 10.064571], [3.360128, 3.131841, 9.450283], [2.015287, 5.356485, 8.799442], [3.35952, 7.576169, 8.164314], [2.016271, 1.769376, 7.581827], [3.358939, 4.018632, 6.919481], [2.015396, 6.198163, 6.231211], [3.359696, 0.499296, 5.673605], [6.008915, 7.640266, 16.097332], [7.353518, 2.005146, 16.582039], [6.038233, 4.114574, 17.326502], [7.373963, 6.327197, 18.014771], [6.048263, 0.550854, 18.559526], [7.389797, 2.75624, 19.197762], [6.044399, 4.966324, 19.864025], [7.395513, 7.254548, 20.456775], [3.357157, 1.407754, 0.323554], [4.702941, 3.627219, 0.962089], [3.359656, 5.878169, 1.552912], [4.702941, 0.060429, 2.2076], [3.36219, 2.242489, 2.878987], [4.702941, 4.566557, 3.477205], [3.358867, 6.727738, 4.014422], [4.702941, 2.65499, 5.10645], [4.702941, 5.475886, 15.491258], [6.037405, 1.355404, 14.383834], [4.702941, 3.527703, 13.879368], [6.047651, 5.828388, 13.246816], [4.702941, 8.020558, 12.593653], [6.048593, 2.221053, 11.938493], [4.702941, 4.463835, 11.342222], [6.045471, 6.689135, 10.702928], [4.702941, 0.855829, 10.063407], [6.045755, 3.131841, 9.450283], [4.702941, 5.356836, 8.797383], [6.046363, 7.576169, 8.164314], [4.702941, 1.767872, 7.580644], [6.046944, 4.018632, 6.919481], [4.702941, 6.198901, 6.228239], [6.046187, 0.499296, 5.673605], [0.672751, 7.487082, 16.089777], [2.052365, 2.005146, 16.582039], [0.672751, 4.112328, 17.320388], [2.03192, 6.327197, 18.014771], [0.672751, 0.563054, 18.475334], [2.016086, 2.75624, 19.197762], [0.672751, 4.966958, 19.86544], [2.010369, 7.254548, 20.456775], [6.048725, 1.407754, 0.323554], [7.389662, 3.624478, 0.969015], [6.046227, 5.878169, 1.552912], [7.389546, 0.06043, 2.20893], [6.043693, 2.242489, 2.878987], [7.39019, 4.568317, 3.479598], [6.047016, 6.727738, 4.014422], [7.390068, 2.652125, 5.101202], [7.383889, 5.455182, 15.484549], [0.672751, 1.276627, 14.464225], [7.390051, 3.507348, 13.891132], [0.672751, 5.787743, 13.214321], [7.38988, 8.01901, 12.595376], [0.672751, 2.20954, 11.965483], [7.386123, 4.457674, 11.340147], [0.672751, 6.688769, 10.709952], [7.391011, 0.856426, 10.064571], [0.672751, 3.125311, 9.462147], [7.390595, 5.356485, 8.799442], [0.672751, 7.575787, 8.169176], [7.389612, 1.769376, 7.581827], [0.672751, 4.016563, 6.923478], [7.390487, 6.198163, 6.231211], [0.672751, 0.500083, 5.672341]]}}, {"cell": "Σ9(221) tilt boundary with one Se", "site": "in place of one Rh, 0.0 Å from site 1, with like sites only 2.69 Å apart, 10 neighbours at 2.44–2.74 Å and the next at 3.67", "energy_from_the_grain_eV": -0.802, "k_mesh": [4, 4, 2], "energy_eV": -614919.1975892581, "stress_GPa": [[-0.2985, -0.0, -0.0], [-0.0, -0.7546, 0.1996], [-0.0, 0.1996, -0.9048]], "total_site_moment_bohr_magnetons": 0.0, "start_made_by": "relaxation in the learned potential PET-OMat", "start_angstrom": {"symbols": ["Rh", "Rh", "Rh", "Rh", "Rh", "Rh", "Rh", "Rh", "Rh", "Rh", "Rh", "Rh", "Rh", "Rh", "Rh", "Rh", "Se", "Rh", "Rh", "Rh", "Rh", "Rh", "Rh", "Rh", "Rh", "Rh", "Rh", "Rh", "Rh", "Rh", "Rh", "Rh", "Rh", "Rh", "Rh", "Rh", "Rh", "Rh", "Rh", "Rh", "Rh", "Rh", "Rh", "Rh", "Rh", "Rh", "Rh", "Rh", "Rh", "Rh", "Rh", "Rh", "Rh", "Rh", "Rh", "Rh", "Rh", "Rh", "Rh", "Rh", "Rh", "Rh", "Rh", "Rh", "Rh", "Rh", "Rh", "Rh", "Rh", "Rh", "Rh", "Rh", "Rh", "Rh", "Rh", "Rh", "Rh", "Rh", "Rh", "Rh", "Rh", "Rh", "Rh", "Rh", "Rh", "Rh", "Rh", "Rh", "Rh", "Rh", "Rh", "Rh", "Rh", "Rh", "Rh", "Rh"], "cell": [[8.060381, 0.0, 0.0], [0.0, 8.060381, 0.0], [0.0, 0.0, 20.782022]], "positions": [[3.369795, 7.558693, 16.028189], [4.70289, 1.841973, 16.641818], [3.364258, 4.033967, 17.312829], [4.707842, 6.277938, 17.97192], [3.362321, 0.469688, 18.560904], [4.697695, 2.689672, 19.20658], [3.36046, 4.911618, 19.851398], [4.702975, 7.189849, 20.457369], [0.672572, 1.354409, 0.328663], [2.016148, 3.570988, 0.960038], [0.671434, 5.822286, 1.550255], [2.016148, 0.005501, 2.195076], [0.673165, 2.190147, 2.889306], [2.016148, 4.540924, 3.464263], [0.67335, 6.698238, 4.020951], [2.016148, 2.67721, 5.109917], [2.016148, 5.423574, 15.488244], [3.359274, 1.41474, 14.409526], [2.016148, 3.591844, 13.857267], [3.375072, 5.933646, 13.300446], [2.016148, 8.109743, 12.587541], [3.357186, 2.278132, 11.928981], [2.016148, 4.537897, 11.353849], [3.357711, 6.752008, 10.711409], [2.016148, 0.912128, 10.057523], [3.358004, 3.189269, 9.452522], [2.016148, 5.408108, 8.807145], [3.359681, 7.625244, 8.168827], [2.016148, 1.813784, 7.577431], [3.359049, 4.060501, 6.920439], [2.016148, 6.244063, 6.246298], [3.359642, 0.520089, 5.659436], [6.046338, 7.587284, 16.045854], [7.389786, 1.841973, 16.641818], [6.046338, 4.007024, 17.323038], [7.384834, 6.277938, 17.97192], [6.046338, 0.469666, 18.560649], [7.394981, 2.689672, 19.20658], [6.046338, 4.911708, 19.851776], [7.389702, 7.189849, 20.457369], [3.359723, 1.354409, 0.328663], [4.702246, 3.571409, 0.965203], [3.360861, 5.822286, 1.550255], [4.70578, 0.011862, 2.204951], [3.35913, 2.190147, 2.889306], [4.70279, 4.540864, 3.464356], [3.358945, 6.698238, 4.020951], [4.702692, 2.677983, 5.110984], [4.758186, 5.396294, 15.514445], [6.046338, 1.417685, 14.410297], [4.705499, 3.566813, 13.831528], [6.046338, 5.918698, 13.265961], [4.705487, 8.102295, 12.592455], [6.046338, 2.282929, 11.929086], [4.701793, 4.535704, 11.344625], [6.046338, 6.752225, 10.707794], [4.702334, 0.913071, 10.062353], [6.046338, 3.189054, 9.451591], [4.702671, 5.409151, 8.803169], [6.046338, 7.628056, 8.168989], [4.703057, 1.814991, 7.57946], [6.046338, 4.060652, 6.920157], [4.703058, 6.244468, 6.24624], [6.046338, 0.521058, 5.658388], [0.6625, 7.558693, 16.028189], [2.016148, 1.818522, 16.646644], [0.668038, 4.033967, 17.312829], [2.016148, 6.296628, 18.002504], [0.669974, 0.469688, 18.560904], [2.016148, 2.687113, 19.193683], [0.671836, 4.911618, 19.851398], [2.016148, 7.19262, 20.462413], [6.046338, 1.3605, 0.312152], [7.39043, 3.571409, 0.965203], [6.046338, 5.82335, 1.550192], [7.386896, 0.011862, 2.204951], [6.046338, 2.190231, 2.890124], [7.389886, 4.540864, 3.464356], [6.046338, 6.698241, 4.020153], [7.389984, 2.677983, 5.110984], [7.33449, 5.396294, 15.514445], [0.673021, 1.41474, 14.409526], [7.387178, 3.566813, 13.831528], [0.657223, 5.933646, 13.300446], [7.387189, 8.102295, 12.592455], [0.675109, 2.278132, 11.928981], [7.390883, 4.535704, 11.344625], [0.674584, 6.752008, 10.711409], [7.390343, 0.913071, 10.062353], [0.674291, 3.189269, 9.452522], [7.390005, 5.409151, 8.803169], [0.672614, 7.625244, 8.168827], [7.389619, 1.814991, 7.57946], [0.673246, 4.060501, 6.920439], [7.389618, 6.244468, 6.24624], [0.672653, 0.520089, 5.659436]]}, "relaxed_by_dft_angstrom": {"symbols": ["Rh", "Rh", "Rh", "Rh", "Rh", "Rh", "Rh", "Rh", "Rh", "Rh", "Rh", "Rh", "Rh", "Rh", "Rh", "Rh", "Se", "Rh", "Rh", "Rh", "Rh", "Rh", "Rh", "Rh", "Rh", "Rh", "Rh", "Rh", "Rh", "Rh", "Rh", "Rh", "Rh", "Rh", "Rh", "Rh", "Rh", "Rh", "Rh", "Rh", "Rh", "Rh", "Rh", "Rh", "Rh", "Rh", "Rh", "Rh", "Rh", "Rh", "Rh", "Rh", "Rh", "Rh", "Rh", "Rh", "Rh", "Rh", "Rh", "Rh", "Rh", "Rh", "Rh", "Rh", "Rh", "Rh", "Rh", "Rh", "Rh", "Rh", "Rh", "Rh", "Rh", "Rh", "Rh", "Rh", "Rh", "Rh", "Rh", "Rh", "Rh", "Rh", "Rh", "Rh", "Rh", "Rh", "Rh", "Rh", "Rh", "Rh", "Rh", "Rh", "Rh", "Rh", "Rh", "Rh"], "cell": [[8.060381, 0.0, 0.0], [0.0, 8.060381, 0.0], [0.0, 0.0, 20.782022]], "positions": [[3.379448, 7.569396, 16.047043], [4.703505, 1.833669, 16.638372], [3.366687, 4.030975, 17.298404], [4.706123, 6.274489, 17.973502], [3.360917, 0.473094, 18.56874], [4.697522, 2.690769, 19.20008], [3.359153, 4.911842, 19.848098], [4.703277, 7.190199, 20.460803], [0.67268, 1.354647, 0.327565], [2.016148, 3.572216, 0.955178], [0.671318, 5.820256, 1.55034], [2.016148, 0.008324, 2.202412], [0.673384, 2.189914, 2.89056], [2.016148, 4.538295, 3.46001], [0.674002, 6.69554, 4.021795], [2.016148, 2.680603, 5.112187], [2.016148, 5.435386, 15.49178], [3.357489, 1.420283, 14.407087], [2.016148, 3.60509, 13.87332], [3.367787, 5.917575, 13.285414], [2.016148, 8.10255, 12.596156], [3.355944, 2.278042, 11.927629], [2.016148, 4.531238, 11.348962], [3.359929, 6.751218, 10.714687], [2.016148, 0.913686, 10.059725], [3.358752, 3.187465, 9.450437], [2.016148, 5.410791, 8.806976], [3.359104, 7.625737, 8.169716], [2.016148, 1.812893, 7.577652], [3.35994, 4.062779, 6.921187], [2.016148, 6.245934, 6.24577], [3.359011, 0.521509, 5.658269], [6.046338, 7.590416, 16.050229], [7.389171, 1.833669, 16.638372], [6.046338, 4.007857, 17.3235], [7.386553, 6.274489, 17.973502], [6.046338, 0.466767, 18.56298], [7.395154, 2.690769, 19.20008], [6.046338, 4.912616, 19.851768], [7.389399, 7.190199, 20.460803], [3.359616, 1.354647, 0.327565], [4.702252, 3.571661, 0.966043], [3.360977, 5.820256, 1.55034], [4.706016, 0.013358, 2.205801], [3.358912, 2.189914, 2.89056], [4.703687, 4.540366, 3.464394], [3.358293, 6.69554, 4.021795], [4.702949, 2.679915, 5.111658], [4.754011, 5.407903, 15.512075], [6.046338, 1.416514, 14.409878], [4.707581, 3.565503, 13.83093], [6.046338, 5.918908, 13.26839], [4.70218, 8.099171, 12.595306], [6.046338, 2.280361, 11.929949], [4.701248, 4.527801, 11.339758], [6.046338, 6.750787, 10.711167], [4.703095, 0.912748, 10.062803], [6.046338, 3.187071, 9.448019], [4.702418, 5.410038, 8.804188], [6.046338, 7.627532, 8.168263], [4.704564, 1.813958, 7.57683], [6.046338, 4.064477, 6.920678], [4.702938, 6.246317, 6.245128], [6.046338, 0.521077, 5.657526], [0.652847, 7.569396, 16.047043], [2.016148, 1.813433, 16.648508], [0.665608, 4.030975, 17.298404], [2.016148, 6.298355, 17.999674], [0.671379, 0.473094, 18.56874], [2.016148, 2.693226, 19.190082], [0.673143, 4.911842, 19.848098], [2.016148, 7.191054, 20.466448], [6.046338, 1.359359, 0.311132], [7.390424, 3.571661, 0.966043], [6.046338, 5.821287, 1.549842], [7.386661, 0.013358, 2.205801], [6.046338, 2.190158, 2.892706], [7.388989, 4.540366, 3.464394], [6.046338, 6.698501, 4.018959], [7.389727, 2.679915, 5.111658], [7.338666, 5.407903, 15.512075], [0.674806, 1.420283, 14.407087], [7.385095, 3.565503, 13.83093], [0.664508, 5.917575, 13.285414], [7.390496, 8.099171, 12.595306], [0.676351, 2.278042, 11.927629], [7.391429, 4.527801, 11.339758], [0.672366, 6.751218, 10.714687], [7.389581, 0.912748, 10.062803], [0.673543, 3.187465, 9.450437], [7.390258, 5.410038, 8.804188], [0.673192, 7.625737, 8.169716], [7.388113, 1.813958, 7.57683], [0.672355, 4.062779, 6.921187], [7.389738, 6.246317, 6.245128], [0.673284, 0.521509, 5.658269]]}}, {"cell": "Σ9(221) tilt boundary with one Se", "site": "interstitial, with like sites only 2.69 Å apart, 8 neighbours at 2.27–2.61 Å and the next at 3.41", "energy_from_the_grain_eV": -0.7, "k_mesh": [4, 4, 2], "energy_eV": -621334.122462411, "stress_GPa": [[-1.9747, -0.0, -0.0], [-0.0, -3.2368, 0.1441], [-0.0, 0.1441, -5.4415]], "total_site_moment_bohr_magnetons": 0.0, "start_made_by": "relaxation in the learned potential PET-OMat", "start_angstrom": {"symbols": ["Rh", "Rh", "Rh", "Rh", "Rh", "Rh", "Rh", "Rh", "Rh", "Rh", "Rh", "Rh", "Rh", "Rh", "Rh", "Rh", "Rh", "Rh", "Rh", "Rh", "Rh", "Rh", "Rh", "Rh", "Rh", "Rh", "Rh", "Rh", "Rh", "Rh", "Rh", "Rh", "Rh", "Rh", "Rh", "Rh", "Rh", "Rh", "Rh", "Rh", "Rh", "Rh", "Rh", "Rh", "Rh", "Rh", "Rh", "Rh", "Rh", "Rh", "Rh", "Rh", "Rh", "Rh", "Rh", "Rh", "Rh", "Rh", "Rh", "Rh", "Rh", "Rh", "Rh", "Rh", "Rh", "Rh", "Rh", "Rh", "Rh", "Rh", "Rh", "Rh", "Rh", "Rh", "Rh", "Rh", "Rh", "Rh", "Rh", "Rh", "Rh", "Rh", "Rh", "Rh", "Rh", "Rh", "Rh", "Rh", "Rh", "Rh", "Rh", "Rh", "Rh", "Rh", "Rh", "Rh", "Se"], "cell": [[8.060381, 0.0, 0.0], [0.0, 8.060381, 0.0], [0.0, 0.0, 20.782022]], "positions": [[3.246727, 7.643049, 16.269931], [4.702471, 1.878102, 16.69233], [3.338968, 4.055352, 17.383238], [4.702471, 6.270772, 18.070028], [3.364731, 0.502097, 18.663451], [4.702471, 2.706182, 19.253275], [3.35294, 4.919632, 19.900339], [4.702471, 7.202981, 20.512981], [0.672281, 1.361413, 0.364705], [2.01649, 3.57649, 1.004461], [0.672281, 5.8298, 1.578342], [2.015171, 0.019115, 2.235837], [0.672281, 2.192154, 2.908935], [2.014808, 4.549655, 3.487707], [0.672281, 6.697259, 4.026338], [2.013846, 2.6815, 5.103676], [2.001958, 5.408234, 15.529134], [3.32068, 1.453063, 14.426924], [2.004341, 3.590106, 13.794562], [3.313441, 5.821914, 13.176992], [1.987268, 8.111929, 12.551886], [3.340407, 2.30324, 11.864404], [1.999334, 4.530109, 11.278717], [3.348139, 6.756035, 10.631662], [2.013468, 0.915858, 10.018956], [3.354254, 3.19194, 9.396848], [2.011479, 5.415374, 8.766548], [3.356041, 7.634353, 8.121036], [2.014853, 1.81375, 7.543775], [3.356757, 4.071108, 6.889267], [2.014284, 6.248323, 6.229317], [3.357318, 0.531802, 5.619689], [6.158215, 7.643049, 16.269931], [7.397296, 1.886942, 16.681179], [6.065974, 4.055352, 17.383238], [7.400937, 6.275872, 18.049609], [6.040212, 0.502097, 18.663451], [7.395042, 2.70353, 19.251113], [6.052002, 4.919632, 19.900339], [7.393917, 7.203344, 20.503705], [3.35674, 1.370459, 0.376737], [4.702471, 3.581902, 0.997779], [3.357343, 5.830314, 1.577926], [4.702471, 0.017287, 2.235702], [3.358061, 2.195715, 2.911513], [4.702471, 4.55296, 3.480914], [3.357711, 6.69547, 4.025419], [4.702471, 2.687698, 5.096549], [4.702471, 5.18573, 15.542455], [6.084262, 1.453063, 14.426924], [4.702471, 3.526409, 13.742661], [6.091501, 5.821914, 13.176992], [4.702471, 8.186782, 12.369482], [6.064535, 2.30324, 11.864404], [4.702471, 4.531678, 11.269564], [6.056803, 6.756035, 10.631662], [4.702471, 0.941152, 9.94805], [6.050689, 3.19194, 9.396848], [4.702471, 5.415018, 8.758409], [6.048901, 7.634353, 8.121036], [4.702471, 1.830077, 7.514285], [6.048185, 4.071108, 6.889267], [4.702471, 6.252501, 6.226674], [6.047624, 0.531802, 5.619689], [0.672281, 7.580527, 16.08083], [2.007647, 1.886942, 16.681179], [0.672281, 4.04859, 17.360967], [2.004006, 6.275872, 18.049609], [0.672281, 0.49143, 18.601573], [2.009901, 2.70353, 19.251113], [0.672281, 4.911674, 19.909465], [2.011025, 7.203344, 20.503705], [6.048203, 1.370459, 0.376737], [7.388452, 3.57649, 1.004461], [6.0476, 5.830314, 1.577926], [7.389771, 0.019115, 2.235837], [6.046881, 2.195715, 2.911513], [7.390135, 4.549655, 3.487707], [6.047231, 6.69547, 4.025419], [7.391096, 2.6815, 5.103676], [7.402984, 5.408234, 15.529134], [0.672281, 1.418659, 14.412348], [7.400601, 3.590106, 13.794562], [0.672281, 5.920068, 13.262428], [7.417674, 8.111929, 12.551886], [0.672281, 2.283861, 11.896528], [7.405608, 4.530109, 11.278717], [0.672281, 6.762148, 10.674622], [7.391474, 0.915858, 10.018956], [0.672281, 3.178771, 9.396318], [7.393463, 5.415374, 8.766548], [0.672281, 7.632263, 8.130475], [7.39009, 1.81375, 7.543775], [0.672281, 4.066509, 6.889184], [7.390659, 6.248323, 6.229317], [0.672281, 0.529201, 5.62913], [4.702471, 7.34099, 14.496771]]}, "relaxed_by_dft_angstrom": {"symbols": ["Rh", "Rh", "Rh", "Rh", "Rh", "Rh", "Rh", "Rh", "Rh", "Rh", "Rh", "Rh", "Rh", "Rh", "Rh", "Rh", "Rh", "Rh", "Rh", "Rh", "Rh", "Rh", "Rh", "Rh", "Rh", "Rh", "Rh", "Rh", "Rh", "Rh", "Rh", "Rh", "Rh", "Rh", "Rh", "Rh", "Rh", "Rh", "Rh", "Rh", "Rh", "Rh", "Rh", "Rh", "Rh", "Rh", "Rh", "Rh", "Rh", "Rh", "Rh", "Rh", "Rh", "Rh", "Rh", "Rh", "Rh", "Rh", "Rh", "Rh", "Rh", "Rh", "Rh", "Rh", "Rh", "Rh", "Rh", "Rh", "Rh", "Rh", "Rh", "Rh", "Rh", "Rh", "Rh", "Rh", "Rh", "Rh", "Rh", "Rh", "Rh", "Rh", "Rh", "Rh", "Rh", "Rh", "Rh", "Rh", "Rh", "Rh", "Rh", "Rh", "Rh", "Rh", "Rh", "Rh", "Se"], "cell": [[8.060381, 0.0, 0.0], [0.0, 8.060381, 0.0], [0.0, 0.0, 20.782022]], "positions": [[3.250784, 7.646535, 16.261729], [4.702471, 1.862892, 16.698779], [3.335617, 4.048097, 17.381151], [4.702471, 6.274036, 18.063749], [3.364367, 0.498384, 18.667224], [4.702471, 2.703395, 19.255713], [3.351978, 4.920326, 19.897328], [4.702471, 7.202893, 20.517864], [0.672281, 1.362206, 0.363888], [2.016459, 3.57783, 1.006871], [0.672281, 5.829032, 1.580374], [2.014903, 0.019345, 2.236615], [0.672281, 2.192439, 2.905293], [2.014532, 4.549331, 3.490523], [0.672281, 6.697787, 4.026393], [2.011739, 2.67999, 5.104092], [2.004449, 5.401818, 15.536568], [3.317778, 1.468447, 14.41977], [2.001008, 3.5947, 13.792103], [3.31418, 5.820136, 13.173807], [1.987056, 8.112623, 12.555525], [3.338381, 2.306131, 11.86531], [1.995578, 4.532541, 11.273051], [3.350964, 6.758378, 10.634883], [2.016209, 0.917923, 10.019915], [3.354525, 3.189919, 9.395032], [2.011045, 5.41566, 8.767148], [3.356008, 7.633881, 8.121429], [2.015537, 1.81426, 7.542123], [3.35672, 4.074627, 6.886855], [2.014897, 6.248314, 6.228091], [3.357385, 0.532092, 5.62031], [6.154158, 7.646535, 16.261729], [7.3904, 1.881261, 16.681117], [6.069326, 4.048097, 17.381151], [7.397043, 6.279434, 18.046549], [6.040576, 0.498384, 18.667224], [7.39599, 2.702579, 19.250318], [6.052965, 4.920326, 19.897328], [7.393842, 7.204133, 20.506972], [3.356175, 1.37233, 0.38148], [4.702471, 3.584272, 0.996362], [3.356648, 5.829592, 1.578059], [4.702471, 0.019186, 2.240884], [3.357369, 2.197618, 2.913749], [4.702471, 4.555122, 3.484224], [3.356516, 6.69534, 4.024755], [4.702471, 2.687592, 5.09573], [4.702471, 5.176014, 15.548842], [6.087164, 1.468447, 14.41977], [4.702471, 3.533151, 13.740236], [6.090763, 5.820136, 13.173807], [4.702471, 8.189084, 12.394824], [6.066561, 2.306131, 11.86531], [4.702471, 4.528568, 11.260588], [6.053979, 6.758378, 10.634883], [4.702471, 0.941492, 9.955995], [6.050418, 3.189919, 9.395032], [4.702471, 5.415037, 8.755591], [6.048934, 7.633881, 8.121429], [4.702471, 1.829934, 7.510552], [6.048222, 4.074627, 6.886855], [4.702471, 6.256447, 6.224076], [6.047557, 0.532092, 5.62031], [0.672281, 7.566031, 16.059535], [2.014542, 1.881261, 16.681117], [0.672281, 4.041967, 17.365916], [2.007899, 6.279434, 18.046549], [0.672281, 0.48303, 18.599588], [2.008952, 2.702579, 19.250318], [0.672281, 4.9164, 19.906801], [2.0111, 7.204133, 20.506972], [6.048767, 1.37233, 0.38148], [7.388484, 3.57783, 1.006871], [6.048294, 5.829592, 1.578059], [7.390039, 0.019345, 2.236615], [6.047574, 2.197618, 2.913749], [7.39041, 4.549331, 3.490523], [6.048426, 6.69534, 4.024755], [7.393204, 2.67999, 5.104092], [7.400494, 5.401818, 15.536568], [0.672281, 1.422502, 14.41478], [7.403934, 3.5947, 13.792103], [0.672281, 5.928336, 13.274886], [7.417887, 8.112623, 12.555525], [0.672281, 2.29009, 11.891152], [7.409364, 4.532541, 11.273051], [0.672281, 6.764872, 10.678002], [7.388734, 0.917923, 10.019915], [0.672281, 3.173888, 9.385624], [7.393897, 5.41566, 8.767148], [0.672281, 7.633711, 8.131399], [7.389405, 1.81426, 7.542123], [0.672281, 4.070191, 6.885992], [7.390045, 6.248314, 6.228091], [0.672281, 0.526945, 5.63123], [4.702471, 7.318207, 14.495448]]}}, {"cell": "Σ9(221) tilt boundary with one Se", "site": "in place of one Rh, 0.2 Å from site 4, with like sites only 2.69 Å apart, 11 neighbours at 2.55–2.87 Å and the next at 3.61", "energy_from_the_grain_eV": -0.355, "k_mesh": [4, 4, 2], "energy_eV": -614918.7468795743, "stress_GPa": [[-0.3473, -0.0, -0.0], [-0.0, -0.9929, -0.0958], [-0.0, -0.0958, -1.2564]], "total_site_moment_bohr_magnetons": 0.0, "start_made_by": "relaxation in the learned potential PET-OMat", "start_angstrom": {"symbols": ["Rh", "Rh", "Rh", "Rh", "Rh", "Rh", "Rh", "Rh", "Rh", "Rh", "Rh", "Rh", "Rh", "Rh", "Rh", "Rh", "Rh", "Rh", "Rh", "Rh", "Rh", "Rh", "Rh", "Rh", "Rh", "Rh", "Rh", "Rh", "Rh", "Rh", "Rh", "Rh", "Rh", "Rh", "Rh", "Rh", "Rh", "Rh", "Rh", "Rh", "Rh", "Rh", "Rh", "Rh", "Rh", "Rh", "Rh", "Rh", "Rh", "Rh", "Rh", "Rh", "Rh", "Rh", "Rh", "Rh", "Rh", "Rh", "Rh", "Rh", "Rh", "Rh", "Rh", "Rh", "Rh", "Rh", "Se", "Rh", "Rh", "Rh", "Rh", "Rh", "Rh", "Rh", "Rh", "Rh", "Rh", "Rh", "Rh", "Rh", "Rh", "Rh", "Rh", "Rh", "Rh", "Rh", "Rh", "Rh", "Rh", "Rh", "Rh", "Rh", "Rh", "Rh", "Rh", "Rh"], "cell": [[8.060381, 0.0, 0.0], [0.0, 8.060381, 0.0], [0.0, 0.0, 20.782022]], "positions": [[3.363565, 7.586462, 16.050048], [4.702941, 1.869045, 16.633234], [3.393739, 4.060111, 17.326194], [4.702941, 6.307654, 17.975951], [3.362961, 0.489904, 18.570523], [4.702941, 2.693621, 19.201165], [3.359422, 4.938584, 19.852244], [4.702941, 7.207711, 20.463162], [0.672751, 1.374763, 0.334514], [2.015666, 3.595928, 0.964451], [0.672751, 5.843845, 1.563218], [2.016821, 0.032628, 2.218267], [0.672751, 2.217468, 2.88451], [2.017948, 4.552785, 3.480366], [0.672751, 6.708499, 4.016844], [2.016174, 2.666308, 5.109714], [2.013761, 5.426536, 15.496885], [3.360949, 1.39641, 14.40346], [2.016613, 3.550626, 13.825747], [3.35448, 5.889079, 13.270049], [2.017229, 8.076279, 12.592344], [3.361398, 2.260455, 11.931531], [2.015467, 4.513303, 11.339189], [3.360362, 6.731261, 10.710271], [2.016855, 0.89162, 10.059027], [3.360479, 3.169548, 9.45168], [2.016272, 5.391302, 8.801311], [3.359775, 7.607447, 8.165964], [2.016347, 1.798995, 7.579199], [3.359649, 4.046066, 6.920614], [2.015877, 6.227995, 6.239344], [3.359934, 0.512725, 5.666391], [6.042318, 7.586462, 16.050048], [7.378141, 1.836627, 16.643595], [6.012144, 4.060111, 17.326194], [7.381349, 6.326912, 17.985806], [6.042921, 0.489904, 18.570523], [7.382619, 2.716228, 19.220618], [6.04646, 4.938584, 19.852244], [7.389685, 7.214644, 20.468754], [3.357421, 1.376039, 0.333476], [4.702941, 3.593128, 0.962432], [3.358294, 5.840138, 1.555855], [4.702941, 0.034733, 2.197661], [3.359627, 2.214541, 2.887718], [4.702941, 4.553006, 3.475581], [3.362714, 6.711618, 4.019395], [4.702941, 2.66719, 5.109338], [4.702941, 5.437446, 15.497476], [6.044934, 1.39641, 14.40346], [4.702941, 3.555948, 13.857584], [6.051402, 5.889079, 13.270049], [4.702941, 8.074377, 12.59114], [6.044485, 2.260455, 11.931531], [4.702941, 4.515442, 11.348983], [6.04552, 6.731261, 10.710271], [4.702941, 0.891927, 10.060036], [6.045403, 3.169548, 9.45168], [4.702941, 5.391001, 8.802512], [6.046108, 7.607447, 8.165964], [4.702941, 1.799324, 7.580117], [6.046234, 4.046066, 6.920614], [4.702941, 6.226895, 6.240331], [6.045949, 0.512725, 5.666391], [0.672751, 7.58365, 16.062201], [2.027742, 1.836627, 16.643595], [0.672751, 3.948904, 17.183689], [2.024533, 6.326912, 17.985806], [0.672751, 0.495706, 18.580681], [2.023264, 2.716228, 19.220618], [0.672751, 4.949847, 19.858712], [2.016198, 7.214644, 20.468754], [6.048462, 1.376039, 0.333476], [7.390217, 3.595928, 0.964451], [6.047589, 5.840138, 1.555855], [7.389061, 0.032628, 2.218267], [6.046255, 2.214541, 2.887718], [7.387934, 4.552785, 3.480366], [6.043168, 6.711618, 4.019395], [7.389708, 2.666308, 5.109714], [7.392121, 5.426536, 15.496885], [0.672751, 1.387835, 14.399114], [7.389269, 3.550626, 13.825747], [0.672751, 5.8909, 13.266627], [7.388653, 8.076279, 12.592344], [0.672751, 2.258565, 11.927348], [7.390416, 4.513303, 11.339189], [0.672751, 6.732066, 10.705994], [7.389027, 0.89162, 10.059027], [0.672751, 3.168504, 9.44845], [7.389611, 5.391302, 8.801311], [0.672751, 7.608226, 8.16569], [7.389535, 1.798995, 7.579199], [0.672751, 4.045972, 6.919529], [7.390005, 6.227995, 6.239344], [0.672751, 0.511653, 5.665244]]}, "relaxed_by_dft_angstrom": {"symbols": ["Rh", "Rh", "Rh", "Rh", "Rh", "Rh", "Rh", "Rh", "Rh", "Rh", "Rh", "Rh", "Rh", "Rh", "Rh", "Rh", "Rh", "Rh", "Rh", "Rh", "Rh", "Rh", "Rh", "Rh", "Rh", "Rh", "Rh", "Rh", "Rh", "Rh", "Rh", "Rh", "Rh", "Rh", "Rh", "Rh", "Rh", "Rh", "Rh", "Rh", "Rh", "Rh", "Rh", "Rh", "Rh", "Rh", "Rh", "Rh", "Rh", "Rh", "Rh", "Rh", "Rh", "Rh", "Rh", "Rh", "Rh", "Rh", "Rh", "Rh", "Rh", "Rh", "Rh", "Rh", "Rh", "Rh", "Se", "Rh", "Rh", "Rh", "Rh", "Rh", "Rh", "Rh", "Rh", "Rh", "Rh", "Rh", "Rh", "Rh", "Rh", "Rh", "Rh", "Rh", "Rh", "Rh", "Rh", "Rh", "Rh", "Rh", "Rh", "Rh", "Rh", "Rh", "Rh", "Rh"], "cell": [[8.060381, 0.0, 0.0], [0.0, 8.060381, 0.0], [0.0, 0.0, 20.782022]], "positions": [[3.366441, 7.596252, 16.06013], [4.702941, 1.870423, 16.62976], [3.398084, 4.063972, 17.334381], [4.702941, 6.310122, 17.975021], [3.364922, 0.493872, 18.575247], [4.702941, 2.686413, 19.200533], [3.354987, 4.938573, 19.848436], [4.702941, 7.205309, 20.467429], [0.672751, 1.372861, 0.340635], [2.014106, 3.593562, 0.964461], [0.672751, 5.841504, 1.562966], [2.015808, 0.030353, 2.222421], [0.672751, 2.220032, 2.886629], [2.018267, 4.5505, 3.474848], [0.672751, 6.703718, 4.017016], [2.016621, 2.668832, 5.111028], [2.016025, 5.428471, 15.500202], [3.361747, 1.395589, 14.400322], [2.017725, 3.549924, 13.825771], [3.351147, 5.883484, 13.268694], [2.018502, 8.073465, 12.594379], [3.363212, 2.259905, 11.929225], [2.015453, 4.511558, 11.335974], [3.358663, 6.730899, 10.712774], [2.01651, 0.892507, 10.059626], [3.360093, 3.168377, 9.448728], [2.016769, 5.391255, 8.801296], [3.358996, 7.607958, 8.165931], [2.016293, 1.798034, 7.577697], [3.358562, 4.048617, 6.921129], [2.016415, 6.229753, 6.238989], [3.360123, 0.514863, 5.6626], [6.039442, 7.596252, 16.06013], [7.379069, 1.843175, 16.644361], [6.007798, 4.063972, 17.334381], [7.376788, 6.335188, 17.984513], [6.040961, 0.493872, 18.575247], [7.380697, 2.714444, 19.221982], [6.050895, 4.938573, 19.848436], [7.392921, 7.214137, 20.468237], [3.358354, 1.370586, 0.338006], [4.702941, 3.593164, 0.961096], [3.358443, 5.838769, 1.554568], [4.702941, 0.036026, 2.201151], [3.358433, 2.215174, 2.890231], [4.702941, 4.549358, 3.470094], [3.365398, 6.70648, 4.020695], [4.702941, 2.672642, 5.11251], [4.702941, 5.440709, 15.496972], [6.044136, 1.395589, 14.400322], [4.702941, 3.551338, 13.859544], [6.054735, 5.883484, 13.268694], [4.702941, 8.069783, 12.594275], [6.042671, 2.259905, 11.929225], [4.702941, 4.514376, 11.34771], [6.047219, 6.730899, 10.712774], [4.702941, 0.890623, 10.061045], [6.045789, 3.168377, 9.448728], [4.702941, 5.391405, 8.803778], [6.046887, 7.607958, 8.165931], [4.702941, 1.797954, 7.57944], [6.047321, 4.048617, 6.921129], [4.702941, 6.22991, 6.243932], [6.04576, 0.514863, 5.6626], [0.672751, 7.581626, 16.061854], [2.026814, 1.843175, 16.644361], [0.672751, 3.943734, 17.150851], [2.029095, 6.335188, 17.984513], [0.672751, 0.507281, 18.577181], [2.025186, 2.714444, 19.221982], [0.672751, 4.947613, 19.842872], [2.012961, 7.214137, 20.468237], [6.047529, 1.370586, 0.338006], [7.391776, 3.593562, 0.964461], [6.047439, 5.838769, 1.554568], [7.390074, 0.030353, 2.222421], [6.04745, 2.215174, 2.890231], [7.387616, 4.5505, 3.474848], [6.040485, 6.70648, 4.020695], [7.389262, 2.668832, 5.111028], [7.389858, 5.428471, 15.500202], [0.672751, 1.385723, 14.396388], [7.388157, 3.549924, 13.825771], [0.672751, 5.887708, 13.272972], [7.387381, 8.073465, 12.594379], [0.672751, 2.258013, 11.929413], [7.390429, 4.511558, 11.335974], [0.672751, 6.73078, 10.706386], [7.389372, 0.892507, 10.059626], [0.672751, 3.166918, 9.447017], [7.389113, 5.391255, 8.801296], [0.672751, 7.608665, 8.167723], [7.38959, 1.798034, 7.577697], [0.672751, 4.048754, 6.918689], [7.389467, 6.229753, 6.238989], [0.672751, 0.511518, 5.662486]]}}, {"cell": "clean Σ5(100) twist boundary", "k_mesh": [4, 4, 2], "energy_eV": -641516.1895458375, "stress_GPa": [[0.8023, 0.0, -0.0], [0.0, 0.8023, -0.0], [-0.0, -0.0, -0.1472]], "total_site_moment_bohr_magnetons": 0.0, "start_made_by": "relaxation in the learned potential PET-OMat", "start_angstrom": {"symbols": ["Rh", "Rh", "Rh", "Rh", "Rh", "Rh", "Rh", "Rh", "Rh", "Rh", "Rh", "Rh", "Rh", "Rh", "Rh", "Rh", "Rh", "Rh", "Rh", "Rh", "Rh", "Rh", "Rh", "Rh", "Rh", "Rh", "Rh", "Rh", "Rh", "Rh", "Rh", "Rh", "Rh", "Rh", "Rh", "Rh", "Rh", "Rh", "Rh", "Rh", "Rh", "Rh", "Rh", "Rh", "Rh", "Rh", "Rh", "Rh", "Rh", "Rh", "Rh", "Rh", "Rh", "Rh", "Rh", "Rh", "Rh", "Rh", "Rh", "Rh", "Rh", "Rh", "Rh", "Rh", "Rh", "Rh", "Rh", "Rh", "Rh", "Rh", "Rh", "Rh", "Rh", "Rh", "Rh", "Rh", "Rh", "Rh", "Rh", "Rh", "Rh", "Rh", "Rh", "Rh", "Rh", "Rh", "Rh", "Rh", "Rh", "Rh", "Rh", "Rh", "Rh", "Rh", "Rh", "Rh", "Rh", "Rh", "Rh", "Rh"], "cell": [[8.060381, -2.686794, 0.0], [2.686794, 8.060381, 0.0], [0.0, 0.0, 19.503282]], "positions": [[8.083359, 2.701958, 15.791338], [2.668111, 2.695696, 15.791338], [2.692072, 5.36479, 15.791338], [8.062528, -2.67476, 15.519738], [8.059397, 0.032864, 15.791338], [9.422802, 4.045449, 17.599945], [4.035563, 4.025347, 17.599945], [6.715907, 1.372307, 17.599945], [1.328668, 1.352205, 17.599945], [1.345544, 4.042224, 17.627482], [0.002148, 0.012033, 0.010569], [8.048191, 0.004111, 0.010569], [8.054606, 2.713164, 0.010569], [2.696864, 2.68449, 0.010569], [2.703279, 5.393543, 0.010569], [1.328668, 1.352205, 1.924476], [1.345544, 4.042224, 1.896938], [9.422802, 4.045449, 1.924476], [4.035563, 4.025347, 1.924476], [6.715907, 1.372307, 1.924476], [2.668111, 2.695696, 3.733082], [2.692072, 5.36479, 3.733082], [5.375735, 2.698827, 4.004682], [8.059397, 0.032864, 3.733082], [8.083359, 2.701958, 3.733082], [2.972624, 6.206444, 13.484723], [7.778846, -0.80879, 13.484723], [7.241705, 2.98251, 13.484723], [9.405925, 1.35543, 13.756323], [3.509765, 2.415144, 13.484723], [7.537876, 1.098317, 11.676117], [1.602657, 2.174174, 11.676117], [9.148812, 3.22348, 11.676117], [3.213594, 4.299337, 11.676117], [5.375735, 2.698827, 11.64858], [9.405925, 1.35543, 9.76221], [3.480039, 2.423431, 9.76221], [2.964337, 6.176718, 9.76221], [7.787133, -0.779064, 9.76221], [7.271431, 2.974223, 9.76221], [3.213594, 4.299337, 7.848304], [8.062528, -2.67476, 7.875841], [7.537876, 1.098317, 7.848304], [1.602657, 2.174174, 7.848304], [9.148812, 3.22348, 7.848304], [7.778846, -0.80879, 6.039697], [7.241705, 2.98251, 6.039697], [9.405925, 1.35543, 5.768097], [3.509765, 2.415144, 6.039697], [2.972624, 6.206444, 6.039697], [2.709772, 0.015165, 15.791338], [8.041698, 5.382489, 15.791338], [5.378866, -0.008797, 15.791338], [5.375735, 2.698827, 15.519738], [5.372603, 5.406451, 15.791338], [4.049214, 1.358655, 17.599945], [6.722357, -1.34824, 17.599945], [4.029113, 6.745894, 17.599945], [6.702255, 4.038999, 17.599945], [4.032338, -1.331364, 17.627482], [5.375735, 2.698827, 0.010569], [5.361397, 5.377698, 0.010569], [2.681018, 0.026371, 0.010569], [8.070451, 5.371283, 0.010569], [5.390072, 0.019956, 0.010569], [6.702255, 4.038999, 1.924476], [4.032338, -1.331364, 1.896938], [4.049214, 1.358655, 1.924476], [6.722357, -1.34824, 1.924476], [4.029113, 6.745894, 1.924476], [8.041698, 5.382489, 3.733082], [5.378866, -0.008797, 3.733082], [8.062528, -2.67476, 4.004682], [5.372603, 5.406451, 3.733082], [2.709772, 0.015165, 3.733082], [5.659418, 0.832857, 13.484723], [5.092052, 4.564797, 13.484723], [1.868117, 0.295716, 13.484723], [4.032338, -1.331364, 13.756323], [8.883352, 5.101938, 13.484723], [4.851082, 6.471904, 11.676117], [6.976245, 4.860968, 11.676117], [3.775225, 0.536686, 11.676117], [5.900388, -1.07425, 11.676117], [8.062528, -2.67476, 11.64858], [4.032338, -1.331364, 9.76221], [8.853626, 5.110225, 9.76221], [5.65113, 0.803131, 9.76221], [5.100339, 4.594523, 9.76221], [1.897844, 0.287429, 9.76221], [5.900388, -1.07425, 7.848304], [5.375735, 2.698827, 7.875841], [4.851082, 6.471904, 7.848304], [6.976245, 4.860968, 7.848304], [3.775225, 0.536686, 7.848304], [5.092052, 4.564797, 6.039697], [1.868117, 0.295716, 6.039697], [4.032338, -1.331364, 5.768097], [8.883352, 5.101938, 6.039697], [5.659418, 0.832857, 6.039697]]}, "relaxed_by_dft_angstrom": {"symbols": ["Rh", "Rh", "Rh", "Rh", "Rh", "Rh", "Rh", "Rh", "Rh", "Rh", "Rh", "Rh", "Rh", "Rh", "Rh", "Rh", "Rh", "Rh", "Rh", "Rh", "Rh", "Rh", "Rh", "Rh", "Rh", "Rh", "Rh", "Rh", "Rh", "Rh", "Rh", "Rh", "Rh", "Rh", "Rh", "Rh", "Rh", "Rh", "Rh", "Rh", "Rh", "Rh", "Rh", "Rh", "Rh", "Rh", "Rh", "Rh", "Rh", "Rh", "Rh", "Rh", "Rh", "Rh", "Rh", "Rh", "Rh", "Rh", "Rh", "Rh", "Rh", "Rh", "Rh", "Rh", "Rh", "Rh", "Rh", "Rh", "Rh", "Rh", "Rh", "Rh", "Rh", "Rh", "Rh", "Rh", "Rh", "Rh", "Rh", "Rh", "Rh", "Rh", "Rh", "Rh", "Rh", "Rh", "Rh", "Rh", "Rh", "Rh", "Rh", "Rh", "Rh", "Rh", "Rh", "Rh", "Rh", "Rh", "Rh", "Rh"], "cell": [[8.060381, -2.686794, 0.0], [2.686794, 8.060381, 0.0], [0.0, 0.0, 19.503282]], "positions": [[8.09272, 2.694908, 15.78222], [2.65875, 2.702746, 15.78222], [2.685023, 5.35543, 15.78222], [8.062528, -2.674761, 15.528626], [8.066447, 0.042224, 15.78222], [9.417969, 4.045945, 17.601695], [4.03606, 4.030181, 17.601695], [6.71541, 1.367473, 17.601695], [1.333501, 1.351709, 17.601695], [1.345544, 4.042224, 17.639641], [0.002147, 0.012033, 0.010569], [8.04953, 7.3e-05, 0.010569], [8.050569, 2.711825, 0.010569], [2.700901, 2.685829, 0.010569], [2.701939, 5.397581, 0.010569], [1.333501, 1.351709, 1.922726], [1.345544, 4.042224, 1.884779], [9.417969, 4.045945, 1.922726], [4.03606, 4.030181, 1.922726], [6.71541, 1.367473, 1.922726], [2.65875, 2.702746, 3.7422], [2.685023, 5.35543, 3.7422], [5.375735, 2.698827, 3.995795], [8.066447, 0.042224, 3.7422], [8.09272, 2.694908, 3.7422], [2.9726, 6.218163, 13.493841], [7.778869, -0.820509, 13.493841], [7.229986, 2.982486, 13.493841], [9.405925, 1.35543, 13.747436], [3.521483, 2.415168, 13.493841], [7.535373, 1.094152, 11.674367], [1.606822, 2.171672, 11.674367], [9.144648, 3.225982, 11.674367], [3.216097, 4.303502, 11.674367], [5.375735, 2.698827, 11.63642], [9.405925, 1.35543, 9.76221], [3.477612, 2.426925, 9.76221], [2.960843, 6.174292, 9.76221], [7.790626, -0.776638, 9.76221], [7.273857, 2.970729, 9.76221], [3.216097, 4.303502, 7.850054], [8.062528, -2.674761, 7.888], [7.535373, 1.094152, 7.850054], [1.606822, 2.171672, 7.850054], [9.144648, 3.225982, 7.850054], [7.778869, -0.820509, 6.030579], [7.229986, 2.982486, 6.030579], [9.405925, 1.35543, 5.776985], [3.521483, 2.415168, 6.030579], [2.9726, 6.218163, 6.030579], [2.719132, 0.008115, 15.78222], [8.032337, 5.389539, 15.78222], [5.371816, -0.018158, 15.78222], [5.375735, 2.698827, 15.528626], [5.379654, 5.415812, 15.78222], [4.044381, 1.359152, 17.601695], [6.722853, -1.343407, 17.601695], [4.028616, 6.741061, 17.601695], [6.707088, 4.038502, 17.601695], [4.032338, -1.331364, 17.639641], [5.375735, 2.698827, 0.010569], [5.362737, 5.373661, 0.010569], [2.676981, 0.025032, 0.010569], [8.074489, 5.372622, 0.010569], [5.388733, 0.023993, 0.010569], [6.707088, 4.038502, 1.922726], [4.032338, -1.331364, 1.884779], [4.044381, 1.359152, 1.922726], [6.722853, -1.343407, 1.922726], [4.028616, 6.741061, 1.922726], [8.032337, 5.389539, 3.7422], [5.371816, -0.018158, 3.7422], [8.062528, -2.674761, 3.995795], [5.379654, 5.415812, 3.7422], [2.719132, 0.008115, 3.7422], [5.659394, 0.844576, 13.493841], [5.092076, 4.553078, 13.493841], [1.856399, 0.295693, 13.493841], [4.032338, -1.331364, 13.747436], [8.895071, 5.101961, 13.493841], [4.84858, 6.46774, 11.674367], [6.98041, 4.858465, 11.674367], [3.77106, 0.539189, 11.674367], [5.90289, -1.070086, 11.674367], [8.062528, -2.674761, 11.63642], [4.032338, -1.331364, 9.76221], [8.8512, 5.113719, 9.76221], [5.647637, 0.800705, 9.76221], [5.103833, 4.596949, 9.76221], [1.90027, 0.283935, 9.76221], [5.90289, -1.070086, 7.850054], [5.375735, 2.698827, 7.888], [4.84858, 6.46774, 7.850054], [6.98041, 4.858465, 7.850054], [3.77106, 0.539189, 7.850054], [5.092076, 4.553078, 6.030579], [1.856399, 0.295693, 6.030579], [4.032338, -1.331364, 5.776985], [8.895071, 5.101961, 6.030579], [5.659394, 0.844576, 6.030579]]}}, {"cell": "Σ5(100) twist boundary with one Se", "site": "in place of one Rh, 0.2 Å from site 1, with like sites only 2.46 Å apart, 10 neighbours at 2.39–2.91 Å and the next at 3.56", "energy_from_the_grain_eV": -1.134, "k_mesh": [4, 4, 2], "energy_eV": -640579.3276133214, "stress_GPa": [[0.3347, 0.0884, -0.2575], [0.0884, 0.5064, -0.1738], [-0.2575, -0.1738, -0.3845]], "total_site_moment_bohr_magnetons": 0.0, "start_made_by": "relaxation in the learned potential PET-OMat", "start_angstrom": {"symbols": ["Rh", "Rh", "Rh", "Rh", "Rh", "Rh", "Rh", "Rh", "Rh", "Rh", "Rh", "Rh", "Rh", "Rh", "Rh", "Rh", "Rh", "Rh", "Rh", "Rh", "Rh", "Rh", "Rh", "Rh", "Rh", "Rh", "Rh", "Rh", "Rh", "Rh", "Rh", "Rh", "Rh", "Rh", "Rh", "Rh", "Rh", "Rh", "Rh", "Rh", "Rh", "Rh", "Rh", "Rh", "Rh", "Rh", "Rh", "Rh", "Rh", "Rh", "Rh", "Rh", "Rh", "Rh", "Rh", "Rh", "Rh", "Rh", "Rh", "Rh", "Rh", "Rh", "Rh", "Rh", "Rh", "Rh", "Rh", "Rh", "Rh", "Rh", "Rh", "Rh", "Rh", "Rh", "Se", "Rh", "Rh", "Rh", "Rh", "Rh", "Rh", "Rh", "Rh", "Rh", "Rh", "Rh", "Rh", "Rh", "Rh", "Rh", "Rh", "Rh", "Rh", "Rh", "Rh", "Rh", "Rh", "Rh", "Rh", "Rh"], "cell": [[8.060381, -2.686794, 0.0], [2.686794, 8.060381, 0.0], [0.0, 0.0, 19.503282]], "positions": [[8.084069, 2.687096, 15.786616], [2.647957, 2.693446, 15.780453], [2.674736, 5.351093, 15.783353], [8.056284, -2.678122, 15.533029], [8.056593, 0.037119, 15.788616], [9.402742, 4.043429, 17.605761], [4.024087, 4.024156, 17.598745], [6.710723, 1.353314, 17.608213], [1.323441, 1.345811, 17.605509], [1.340994, 4.038551, 17.644351], [-0.009709, 0.00267, 0.012468], [8.037068, -0.007229, 0.014112], [8.037551, 2.703049, 0.010902], [2.690474, 2.681527, 0.012595], [2.683053, 5.384063, 0.008861], [1.315104, 1.3528, 1.919187], [1.334383, 4.033464, 1.885921], [9.397729, 4.036888, 1.922177], [4.020981, 4.026928, 1.935964], [6.698867, 1.353758, 1.924333], [2.629734, 2.7088, 3.780629], [2.663966, 5.343037, 3.754045], [5.367081, 2.696321, 4.002642], [8.0453, 0.037846, 3.743499], [8.073249, 2.682016, 3.740067], [2.984568, 6.231402, 13.502022], [7.789129, -0.808315, 13.495833], [7.240239, 2.998393, 13.497929], [9.411803, 1.364812, 13.751422], [3.532973, 2.432665, 13.496777], [7.544546, 1.107388, 11.680433], [1.618562, 2.187143, 11.681325], [9.158185, 3.239492, 11.680551], [3.227335, 4.318954, 11.680223], [5.388367, 2.7159, 11.63943], [9.418851, 1.371623, 9.769307], [3.48865, 2.440795, 9.768544], [2.975977, 6.194637, 9.767349], [7.805568, -0.76191, 9.767136], [7.292063, 2.988041, 9.771986], [3.228964, 4.32782, 7.868383], [8.089938, -2.657082, 7.885805], [7.550585, 1.108607, 7.859703], [1.621664, 2.189202, 7.854958], [9.160612, 3.241797, 7.859308], [7.786261, -0.803021, 6.036046], [7.240774, 3.001432, 6.038635], [9.407843, 1.366901, 5.798119], [3.556724, 2.453596, 6.057217], [2.990176, 6.225329, 6.03195], [2.709978, -0.000512, 15.790022], [8.021632, 5.38218, 15.783343], [5.360978, -0.022919, 15.783671], [5.369904, 2.694552, 15.53278], [5.369326, 5.410778, 15.786146], [4.034796, 1.353228, 17.604284], [6.712287, -1.349751, 17.601002], [4.015919, 6.734443, 17.606373], [6.689753, 4.023552, 17.605626], [4.021029, -1.34111, 17.644078], [5.363538, 2.695081, 0.009516], [5.344871, 5.364062, 0.011771], [2.662772, 0.020379, 0.013293], [8.066859, 5.360167, 0.007058], [5.376762, 0.017368, 0.009519], [6.690441, 4.021354, 1.919893], [4.03684, -1.357708, 1.850835], [4.038433, 1.37028, 1.909114], [6.708645, -1.353826, 1.921728], [4.000006, 6.734171, 1.920194], [8.014731, 5.374232, 3.752726], [5.36121, -0.030883, 3.761528], [7.989482, -2.691929, 3.990196], [5.378835, 5.401841, 3.756559], [2.753052, -0.065026, 3.744954], [5.669532, 0.857984, 13.501267], [5.104478, 4.566685, 13.493196], [1.867328, 0.313186, 13.501481], [4.039601, -1.322104, 13.75114], [8.906417, 5.116877, 13.498364], [4.860801, 6.484558, 11.681882], [6.995952, 4.875366, 11.677893], [3.782424, 0.555319, 11.681147], [5.914588, -1.055811, 11.68059], [8.076779, -2.659423, 11.643144], [4.04514, -1.310521, 9.76831], [8.872063, 5.131081, 9.767084], [5.660256, 0.815989, 9.769313], [5.116107, 4.618041, 9.772326], [1.913708, 0.29996, 9.764021], [5.921012, -1.054071, 7.859699], [5.39588, 2.716376, 7.91116], [4.863471, 6.492877, 7.84792], [6.998596, 4.872983, 7.869556], [3.778711, 0.559889, 7.852514], [5.107197, 4.564241, 6.06099], [1.873767, 0.334613, 5.945466], [4.075426, -1.353158, 5.831111], [8.91167, 5.111332, 6.045175], [5.672187, 0.870396, 6.045447]]}, "relaxed_by_dft_angstrom": {"symbols": ["Rh", "Rh", "Rh", "Rh", "Rh", "Rh", "Rh", "Rh", "Rh", "Rh", "Rh", "Rh", "Rh", "Rh", "Rh", "Rh", "Rh", "Rh", "Rh", "Rh", "Rh", "Rh", "Rh", "Rh", "Rh", "Rh", "Rh", "Rh", "Rh", "Rh", "Rh", "Rh", "Rh", "Rh", "Rh", "Rh", "Rh", "Rh", "Rh", "Rh", "Rh", "Rh", "Rh", "Rh", "Rh", "Rh", "Rh", "Rh", "Rh", "Rh", "Rh", "Rh", "Rh", "Rh", "Rh", "Rh", "Rh", "Rh", "Rh", "Rh", "Rh", "Rh", "Rh", "Rh", "Rh", "Rh", "Rh", "Rh", "Rh", "Rh", "Rh", "Rh", "Rh", "Rh", "Se", "Rh", "Rh", "Rh", "Rh", "Rh", "Rh", "Rh", "Rh", "Rh", "Rh", "Rh", "Rh", "Rh", "Rh", "Rh", "Rh", "Rh", "Rh", "Rh", "Rh", "Rh", "Rh", "Rh", "Rh", "Rh"], "cell": [[8.060381, -2.686794, 0.0], [2.686794, 8.060381, 0.0], [0.0, 0.0, 19.503282]], "positions": [[8.073264, 2.683124, 15.789535], [2.640259, 2.687967, 15.776058], [2.665839, 5.347305, 15.779501], [8.049092, -2.678183, 15.54032], [8.044643, 0.035765, 15.789637], [9.396895, 4.037961, 17.601459], [4.013254, 4.019532, 17.598658], [6.699573, 1.351537, 17.610755], [1.313644, 1.343669, 17.603791], [1.331739, 4.034028, 17.644381], [-0.021065, -0.003223, 0.010442], [8.025813, -0.008394, 0.014051], [8.030034, 2.70076, 0.007492], [2.677723, 2.678651, 0.013963], [2.674818, 5.37796, 0.012543], [1.300092, 1.355094, 1.914747], [1.324825, 4.031827, 1.889129], [9.389913, 4.034346, 1.922616], [4.008595, 4.020229, 1.937068], [6.688295, 1.352671, 1.924164], [2.61986, 2.696423, 3.785664], [2.649588, 5.344227, 3.754415], [5.351364, 2.681643, 3.998558], [8.035947, 0.028226, 3.741734], [8.061423, 2.674036, 3.740018], [2.992718, 6.233852, 13.505389], [7.797852, -0.802798, 13.494262], [7.24967, 3.003085, 13.496063], [9.414812, 1.368343, 13.74596], [3.540123, 2.441454, 13.496289], [7.552247, 1.111922, 11.679845], [1.626249, 2.191561, 11.680411], [9.16737, 3.244608, 11.681173], [3.235293, 4.324267, 11.676979], [5.395612, 2.722427, 11.637767], [9.427344, 1.376295, 9.768311], [3.494744, 2.44438, 9.768294], [2.984512, 6.203933, 9.766724], [7.811992, -0.760329, 9.762768], [7.301645, 2.992277, 9.772447], [3.239034, 4.336664, 7.874426], [8.108481, -2.651012, 7.871149], [7.55912, 1.115737, 7.863387], [1.627974, 2.19286, 7.851688], [9.169209, 3.248222, 7.860615], [7.786334, -0.7884, 6.042884], [7.253771, 3.008688, 6.040774], [9.415039, 1.370473, 5.803616], [3.563259, 2.467489, 6.062866], [3.000751, 6.222423, 6.028014], [2.699715, -0.005893, 15.793561], [8.014997, 5.379619, 15.780233], [5.351729, -0.022098, 15.78723], [5.36452, 2.694243, 15.533258], [5.361125, 5.40513, 15.788162], [4.024538, 1.351036, 17.605746], [6.701719, -1.352634, 17.602458], [4.006528, 6.730418, 17.60713], [6.680345, 4.020443, 17.606703], [4.010969, -1.343279, 17.643575], [5.351448, 2.691142, 0.015182], [5.335927, 5.357636, 0.009773], [2.650475, 0.019077, 0.015436], [8.060426, 5.352342, 0.004064], [5.367241, 0.013425, 0.011422], [6.680037, 4.018606, 1.919906], [4.028465, -1.3686, 1.841554], [4.022232, 1.364347, 1.912914], [6.699887, -1.362013, 1.915203], [3.988408, 6.744553, 1.924734], [8.002132, 5.364406, 3.760803], [5.365543, -0.03512, 3.761364], [7.976358, -2.696705, 3.983076], [5.358777, 5.387689, 3.760612], [2.816285, -0.144926, 3.763938], [5.677687, 0.861316, 13.505628], [5.114813, 4.57221, 13.490533], [1.877391, 0.319617, 13.503301], [4.046546, -1.320353, 13.746747], [8.91394, 5.121963, 13.499949], [4.868384, 6.48973, 11.682343], [7.003868, 4.881445, 11.67689], [3.790102, 0.560041, 11.682346], [5.923465, -1.049922, 11.680734], [8.085778, -2.653825, 11.645316], [4.053953, -1.303454, 9.766415], [8.881213, 5.135515, 9.76804], [5.667644, 0.819439, 9.769888], [5.124177, 4.624643, 9.771682], [1.922353, 0.30445, 9.764245], [5.926461, -1.051514, 7.860708], [5.402853, 2.722542, 7.914334], [4.874177, 6.502909, 7.842189], [7.005924, 4.87862, 7.872039], [3.789902, 0.567223, 7.850574], [5.120142, 4.56316, 6.06915], [1.88048, 0.355352, 5.908373], [4.089906, -1.355193, 5.835463], [8.92804, 5.119349, 6.04879], [5.682377, 0.880388, 6.042329]]}}, {"cell": "Σ5(100) twist boundary with one Se", "site": "in place of one Rh, 0.4 Å from site 2, 12 neighbours at 2.55–3.14 Å and the next at 3.54", "energy_from_the_grain_eV": -0.712, "k_mesh": [4, 4, 2], "energy_eV": -640578.8887655217, "stress_GPa": [[0.2047, 0.0, -0.0], [0.0, 0.2047, -0.0], [-0.0, -0.0, -1.3927]], "total_site_moment_bohr_magnetons": 0.0, "start_made_by": "relaxation in the learned potential PET-OMat", "start_angstrom": {"symbols": ["Rh", "Rh", "Rh", "Rh", "Rh", "Rh", "Rh", "Rh", "Rh", "Rh", "Rh", "Rh", "Rh", "Rh", "Rh", "Rh", "Rh", "Rh", "Rh", "Rh", "Rh", "Rh", "Rh", "Rh", "Rh", "Rh", "Rh", "Rh", "Rh", "Rh", "Rh", "Rh", "Rh", "Rh", "Rh", "Rh", "Rh", "Rh", "Rh", "Rh", "Rh", "Rh", "Rh", "Rh", "Rh", "Rh", "Rh", "Rh", "Rh", "Rh", "Rh", "Rh", "Rh", "Rh", "Rh", "Rh", "Rh", "Rh", "Rh", "Rh", "Rh", "Rh", "Rh", "Rh", "Rh", "Rh", "Rh", "Rh", "Rh", "Rh", "Rh", "Rh", "Rh", "Rh", "Rh", "Rh", "Rh", "Rh", "Rh", "Rh", "Rh", "Rh", "Rh", "Rh", "Rh", "Rh", "Rh", "Rh", "Rh", "Rh", "Rh", "Rh", "Rh", "Rh", "Rh", "Rh", "Rh", "Se", "Rh", "Rh"], "cell": [[8.060381, -2.686794, 0.0], [2.686794, 8.060381, 0.0], [0.0, 0.0, 19.503282]], "positions": [[8.094625, 2.699914, 15.786008], [2.658279, 2.704678, 15.786008], [2.687277, 5.35771, 15.786008], [8.063245, -2.671292, 15.537093], [8.065627, 0.046881, 15.786008], [9.418981, 4.049413, 17.601516], [4.036777, 4.033355, 17.601516], [6.716128, 1.371236, 17.601516], [1.333924, 1.355179, 17.601516], [1.346261, 4.045693, 17.636068], [0.002864, 0.015502, 0.005315], [8.052719, 0.005176, 0.005908], [8.052921, 2.712822, 0.005908], [2.699983, 2.691769, 0.005908], [2.700185, 5.399415, 0.005908], [1.327583, 1.366905, 1.910742], [1.346261, 4.045693, 1.888479], [9.425321, 4.037686, 1.910742], [4.02505, 4.027015, 1.910742], [6.727855, 1.377577, 1.910742], [2.662208, 2.705298, 3.749221], [2.686657, 5.36164, 3.749221], [5.376452, 2.702296, 4.006532], [8.066246, 0.042952, 3.749221], [8.090695, 2.699295, 3.749221], [2.975157, 6.221759, 13.504832], [7.777746, -0.817167, 13.504832], [7.230576, 2.987795, 13.504832], [9.406642, 1.358899, 13.759361], [3.522327, 2.416797, 13.504832], [7.536333, 1.10539, 11.689309], [1.599771, 2.175384, 11.689309], [9.153133, 3.229208, 11.689309], [3.216571, 4.299202, 11.689309], [5.376452, 2.702296, 11.655854], [9.406642, 1.358899, 9.780398], [3.476387, 2.435982, 9.785614], [2.955971, 6.175819, 9.785614], [7.796932, -0.771227, 9.785614], [7.276516, 2.968609, 9.785614], [3.215114, 4.303689, 7.871841], [8.063245, -2.671292, 7.908406], [7.53779, 1.100902, 7.871841], [1.604258, 2.176841, 7.871841], [9.148646, 3.227751, 7.871841], [7.777161, -0.819793, 6.048121], [7.227951, 2.98838, 6.048121], [9.406642, 1.358899, 5.785223], [3.524952, 2.416211, 6.048121], [2.975742, 6.224384, 6.048121], [2.720578, 0.010631, 15.787741], [8.032325, 5.393961, 15.787741], [5.37158, -0.015418, 15.787741], [5.376452, 2.702296, 15.537093], [5.381324, 5.42001, 15.787741], [4.045017, 1.36287, 17.602453], [6.723819, -1.339857, 17.602453], [4.029084, 6.744448, 17.602453], [6.707886, 4.041721, 17.602453], [4.033055, -1.327895, 17.642449], [5.376452, 2.702296, 0.005315], [5.361574, 5.376066, 0.009691], [2.676635, 0.03038, 0.009691], [8.07627, 5.374212, 0.009691], [5.39133, 0.028525, 0.009691], [6.709548, 4.030562, 1.907299], [4.033055, -1.327895, 1.861904], [4.043355, 1.37403, 1.907299], [6.734978, -1.338195, 1.907299], [4.017924, 6.742786, 1.907299], [8.056625, 5.379521, 3.712138], [5.38602, 0.008882, 3.712138], [8.063245, -2.671292, 4.006532], [5.366885, 5.39571, 3.712138], [2.696278, 0.02507, 3.712138], [5.661596, 0.848515, 13.505705], [5.091309, 4.556076, 13.505705], [1.856646, 0.300646, 13.505705], [4.033055, -1.327895, 13.757154], [8.896259, 5.103945, 13.505705], [4.848928, 6.471116, 11.690759], [6.98122, 4.861564, 11.690759], [3.771685, 0.543027, 11.690759], [5.903976, -1.066525, 11.690759], [8.063245, -2.671292, 11.655854], [4.033055, -1.327895, 9.777791], [8.854154, 5.115751, 9.785036], [5.649791, 0.806411, 9.785036], [5.103114, 4.59818, 9.785036], [1.89875, 0.28884, 9.785036], [5.92025, -1.063301, 7.899238], [5.376452, 2.702296, 7.908406], [4.832654, 6.467892, 7.899238], [6.984444, 4.84529, 7.899238], [3.768461, 0.559302, 7.899238], [5.083593, 4.557362, 6.055643], [1.857931, 0.308362, 6.055643], [4.033055, -1.327895, 5.428348], [8.894973, 5.09623, 6.055643], [5.669312, 0.84723, 6.055643]]}, "relaxed_by_dft_angstrom": {"symbols": ["Rh", "Rh", "Rh", "Rh", "Rh", "Rh", "Rh", "Rh", "Rh", "Rh", "Rh", "Rh", "Rh", "Rh", "Rh", "Rh", "Rh", "Rh", "Rh", "Rh", "Rh", "Rh", "Rh", "Rh", "Rh", "Rh", "Rh", "Rh", "Rh", "Rh", "Rh", "Rh", "Rh", "Rh", "Rh", "Rh", "Rh", "Rh", "Rh", "Rh", "Rh", "Rh", "Rh", "Rh", "Rh", "Rh", "Rh", "Rh", "Rh", "Rh", "Rh", "Rh", "Rh", "Rh", "Rh", "Rh", "Rh", "Rh", "Rh", "Rh", "Rh", "Rh", "Rh", "Rh", "Rh", "Rh", "Rh", "Rh", "Rh", "Rh", "Rh", "Rh", "Rh", "Rh", "Rh", "Rh", "Rh", "Rh", "Rh", "Rh", "Rh", "Rh", "Rh", "Rh", "Rh", "Rh", "Rh", "Rh", "Rh", "Rh", "Rh", "Rh", "Rh", "Rh", "Rh", "Rh", "Rh", "Se", "Rh", "Rh"], "cell": [[8.060381, -2.686794, 0.0], [2.686794, 8.060381, 0.0], [0.0, 0.0, 19.503282]], "positions": [[8.09302, 2.699612, 15.787886], [2.659884, 2.70498, 15.787886], [2.686974, 5.359315, 15.787886], [8.063245, -2.671292, 15.544348], [8.06593, 0.045276, 15.787886], [9.419157, 4.050248, 17.602941], [4.03761, 4.033178, 17.602941], [6.715293, 1.371413, 17.602941], [1.333747, 1.354344, 17.602941], [1.346261, 4.045693, 17.634596], [0.002864, 0.015502, 0.010964], [8.052251, 0.008214, 0.005587], [8.055958, 2.713291, 0.005587], [2.696946, 2.691301, 0.005587], [2.700653, 5.396377, 0.005587], [1.330157, 1.366436, 1.91071], [1.346261, 4.045693, 1.893076], [9.422746, 4.038156, 1.91071], [4.025519, 4.029589, 1.91071], [6.727385, 1.375003, 1.91071], [2.667839, 2.708053, 3.750503], [2.683901, 5.367271, 3.750503], [5.376452, 2.702296, 4.005187], [8.069002, 0.037321, 3.750503], [8.085064, 2.696539, 3.750503], [2.973668, 6.220748, 13.506085], [7.779236, -0.816156, 13.506085], [7.231587, 2.986306, 13.506085], [9.406642, 1.358899, 13.758773], [3.521316, 2.418286, 13.506085], [7.535457, 1.104834, 11.689874], [1.600326, 2.174508, 11.689874], [9.152578, 3.230084, 11.689874], [3.217446, 4.299757, 11.689874], [5.376452, 2.702296, 11.654193], [9.406642, 1.358899, 9.786289], [3.478777, 2.439865, 9.786202], [2.952089, 6.178209, 9.786202], [7.800815, -0.773617, 9.786202], [7.274126, 2.964727, 9.786202], [3.21745, 4.305221, 7.875982], [8.063245, -2.671292, 7.905385], [7.535453, 1.099371, 7.875982], [1.60579, 2.174504, 7.875982], [9.147114, 3.230088, 7.875982], [7.771302, -0.812992, 6.050143], [7.234752, 2.994239, 6.050143], [9.406642, 1.358899, 5.797079], [3.518152, 2.410352, 6.050143], [2.981602, 6.217583, 6.050143], [2.720518, 0.012372, 15.786724], [8.032386, 5.39222, 15.786724], [5.373321, -0.015358, 15.786724], [5.376452, 2.702296, 15.544348], [5.379583, 5.419949, 15.786724], [4.046601, 1.362615, 17.601934], [6.723565, -1.341441, 17.601934], [4.029339, 6.746032, 17.601934], [6.706303, 4.041976, 17.601934], [4.033055, -1.327895, 17.639951], [5.376452, 2.702296, 0.010964], [5.36195, 5.376928, 0.007683], [2.677496, 0.030004, 0.007683], [8.075407, 5.374587, 0.007683], [5.390954, 0.027664, 0.007683], [6.71055, 4.029577, 1.905669], [4.033055, -1.327895, 1.862686], [4.042354, 1.375014, 1.905669], [6.735964, -1.337194, 1.905669], [4.01694, 6.741785, 1.905669], [8.064264, 5.377929, 3.709993], [5.387613, 0.01652, 3.709993], [8.063245, -2.671292, 4.005187], [5.365291, 5.388071, 3.709993], [2.68864, 0.026663, 3.709993], [5.659472, 0.848972, 13.505252], [5.093432, 4.555619, 13.505252], [1.856188, 0.298522, 13.505252], [4.033055, -1.327895, 13.751165], [8.896716, 5.10607, 13.505252], [4.847451, 6.471574, 11.689977], [6.980761, 4.860088, 11.689977], [3.772142, 0.544504, 11.689977], [5.905453, -1.066982, 11.689977], [8.063245, -2.671292, 11.654193], [4.033055, -1.327895, 9.775714], [8.854204, 5.116819, 9.784038], [5.648722, 0.806461, 9.784038], [5.104182, 4.598131, 9.784038], [1.8987, 0.287772, 9.784038], [5.918235, -1.069147, 7.898463], [5.376452, 2.702296, 7.905385], [4.834669, 6.473739, 7.898463], [6.978597, 4.847306, 7.898463], [3.774307, 0.557286, 7.898463], [5.076769, 4.55774, 6.054192], [1.858309, 0.315185, 6.054192], [4.033055, -1.327895, 5.400002], [8.894595, 5.089407, 6.054192], [5.676134, 0.846851, 6.054192]]}}], "run_times": ["r²SCAN equation of state in the DFT code (1 atoms): 7 s on 16 vCPUs (AMD EPYC).", "vibrations with the learned potential PET-OMat (108 atoms): 112 s on 16 vCPUs (AMD EPYC).", "search for sites, and vibrations, with the learned potential PET-OMat, 4 runs (88 to 108 atoms): 79 to 230 s each on 16 vCPUs (AMD EPYC, Intel Xeon).", "r²SCAN relaxation, 15 runs (88 to 108 atoms): 40 to 879 s each on 16 vCPUs (AMD EPYC, Intel Xeon).", "search for the boundary's structure with the learned potential PET-OMat, 3 runs (88 to 100 atoms): 59 to 96 s each on 16 vCPUs (AMD EPYC)."]}